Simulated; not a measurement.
{"material": "Be in Ni at 500 K", "family": "solutes at the grain boundaries of a chip's metals", "design": {"metal": "Ni", "solute": "Be", "kelvin": 500}, "subject": "A solute's segregation to high-angle grain boundaries of a metal", "method": "The DFT code: r²SCAN with PAW at 420 eV and Gaussian smearing of 0.2 eV, extrapolated to none, with spin where the host is Ni, and a starting spin on solutes that may keep one. One solute lies in a cube of 108 atoms, or at one of three high-angle boundaries in a periodic bicrystal of 88 to 100. The learned potential PET-OMat (or PET-MAD, for O and F in Ni) picks up to four sites at each, and DFT relaxes them. The boundaries' widths, the harmonic vibrations and the thermal expansion come from such a potential. White and Coghlan's isotherm combines the sites. Each energy is corrected, from DFT's stress, for the strain that the cell would release if the grain could swell or the boundary widen. The boundary's stiffness is the potential's.", "check_against_measurements": {"summary": "Fourteen pairs, eleven in Cu or Ni and one each in Al, Pt and Nb, were compared with tracer diffusion, Auger spectra, microanalysis and boundary energies (among them Divinski and co-workers' on Ag, Bi, Ge and Ni in Cu), whose methods can differ by 0.3 eV, and by 0.9 for Fe in Cu. The change between two solutes, which was tested only in Cu and Ni, was 0.28 eV off, against 0.46 for predicting no change (in Cu alone, 0.27 against 0.34), with 17 of 18 large changes in the right direction, and our values were on average 0.2 eV too strong, and up to 0.5, or 0.7 for Co in Nb, a metal that isn't offered because one of our boundaries in it is unsound. The measured values were about 0.6 of ours, so the error grows with the strength, and none stronger than −1.1 eV was checked outside Fe. In Fe, which isn't offered, ten pairs did worse than predicting no change (0.55 against 0.35). Six more pairs, whose measurements are probably only bounds, came out 0.2 to 0.7 eV stronger than those, and nothing checks a solute in Ag, the deepest site or the added volume. The clean boundaries' energies, which the reports print, failed a check against hot metals (0.92 J/m² in Cu, against 0.63).", "properties": {"free energy of segregation to the boundaries": {"bar": "missed, with an error in a change of 0.28 eV on the fourteen pairs that we picked after seeing the measurements and before calculating, which is just at the bar and beats the 0.46 of predicting no change, and of 0.47 eV, with 12 of 18 large changes in the right direction, under the rules as first written, where predicting no change gives 0.39", "least_change_taken_as_resolved": "0.55 eV"}}, "failed": {"a clean boundary's energy": "an error in a change of 0.60 in the logarithm, against a bar of 0.30 and 0.50 for predicting no change"}}, "limits": "Three ordered boundaries stand for a polycrystal's. The sites fill independently, so solutes neither attract nor repel one another, beyond their own images 7 to 10 Å away. Whether the solute would dissolve or precipitate isn't tested. A site is set aside if the boundary rebuilds around it and stays so without the solute. In the small cell one grain can slide about 1 Å towards a solute. Such sites are kept, and their number is rough. A solute with no preference comes out near −0.05 eV, since the sites that are counted can make several monolayers. A solute with spin starts from one state in each cell, and no lower one is sought. In test cells of non-magnetic metals, of which only Cu's had a grain boundary, other starts lowered none by more than 0.13 eV, except Co in Au (0.7 eV).", "values": [{"property": "volume that one dissolved atom adds", "value": -2.739, "unit": "Å³"}, {"property": "free energy of segregation to the boundaries", "value": -0.383, "unit": "eV"}, {"property": "segregation energy at the deepest site that was calculated", "value": -0.527, "unit": "eV"}], "free_energy_of_segregation_eV_by_kelvin": {"400": -0.369, "500": -0.383, "600": -0.396, "700": -0.409, "800": -0.423, "900": -0.439}, "report": "Ni is fcc here, with a = 3.478 Å and a bulk modulus of 220 GPa, and is ferromagnetic, with 0.80 µB an atom.\nIn the grain, Be (in place of one Ni, 12 neighbours at 2.43 Å and the next at 3.47) changes the volume by -2.74 Å³, or -26% of one Ni atom's. The learned potential PET-OMat relaxed that cell, and r²SCAN's forces on it were too small to ask for a further step.\nThe energy to move one Be from the grain to each site, without vibrations, so that a negative one attracts it. The learned potential PET-OMat picked and first relaxed these sites, and r²SCAN in the DFT code relaxed them further wherever its forces asked for that. A site's number names a place in that clean boundary, and is the same for every solute in this metal. Its count can take in other sites that are nearly alike.\n  Σ5(210) tilt, clean 1.42 J/m² at 0 K:\n    -0.53 eV, counted as 7.4 sites/nm² (interstitial, 9 neighbours at 2.07–2.41 Å and the next at 2.83)\n    -0.32 eV, counted as 7.4 sites/nm² (in place of one Ni, 0.3 Å from site 1, with like sites only 2.18 Å apart, 9 neighbours at 2.13–2.42 Å and the next at 3.02)\n    -0.29 eV, counted as 7.4 sites/nm² (in place of one Ni, 0.1 Å from site 1, with like sites only 2.18 Å apart, 10 neighbours at 2.12–2.76 Å and the next at 3.21)\n    Sites set aside, since the metal stayed rebuilt in the potential once the solute was gone: 1.\n  Σ9(221) tilt, clean 1.30 J/m² at 0 K:\n    -0.21 eV, counted as 11.0 sites/nm² (interstitial, with like sites only 2.46 Å apart, 8 neighbours at 2.01–2.23 Å and the next at 3.04)\n    -0.21 eV, counted as 11.0 sites/nm² (in place of one Ni, 0.1 Å from site 1, with like sites only 2.46 Å apart, 10 neighbours at 2.20–2.45 Å and the next at 3.37)\n    +0.01 eV, counted as 11.0 sites/nm² (in place of one Ni, 0.2 Å from site 2, with like sites only 2.46 Å apart, 10 neighbours at 2.26–2.47 Å and the next at 3.18)\n  Σ5(100) twist, clean 1.24 J/m² at 0 K:\n    -0.24 eV, counted as 13.2 sites/nm² (interstitial, with the grains slid, 10 neighbours at 2.06–2.66 Å and the next at 3.61)\n    -0.24 eV, counted as 26.4 sites/nm² (in place of one Ni, 0.2 Å from site 1, with like sites only 2.27 Å apart, 9 neighbours at 2.20–2.39 Å and the next at 2.84)\n    -0.04 eV, counted as 33.1 sites/nm² (in place of one Ni, 0.0 Å from site 4, 12 neighbours at 2.39–2.45 Å and the next at 3.36)\nTo the three boundaries together, at 500 K and a quarter of a monolayer, the free energy of segregation is -0.38 eV. It would be -0.31 without the vibrations and thermal expansion, which are the learned potential's, on the structures that it relaxed.", "cells": [{"cell": "clean grain", "dft_version": "0.2.0", "k_mesh": [6, 6, 6], "energy_eV": -631290.782181443, "stress_GPa": [[-0.0694, 0.0, 0.0], [0.0, -0.0694, -0.0], [0.0, -0.0, -0.0694]], "total_site_moment_bohr_magnetons": 86.29, "start_made_by": "the ideal lattice", "start_angstrom": {"symbols": ["Ni", "Ni", "Ni", "Ni", "Ni", "Ni", "Ni", "Ni", "Ni", "Ni", "Ni", "Ni", "Ni", "Ni", "Ni", "Ni", "Ni", "Ni", "Ni", "Ni", "Ni", "Ni", "Ni", "Ni", "Ni", "Ni", "Ni", "Ni", "Ni", "Ni", "Ni", "Ni", "Ni", "Ni", "Ni", "Ni", "Ni", "Ni", "Ni", "Ni", "Ni", "Ni", "Ni", "Ni", "Ni", "Ni", "Ni", "Ni", "Ni", "Ni", "Ni", "Ni", "Ni", "Ni", "Ni", "Ni", "Ni", "Ni", "Ni", "Ni", "Ni", "Ni", "Ni", "Ni", "Ni", "Ni", "Ni", "Ni", "Ni", "Ni", "Ni", "Ni", "Ni", "Ni", "Ni", "Ni", "Ni", "Ni", "Ni", "Ni", "Ni", "Ni", "Ni", "Ni", "Ni", "Ni", "Ni", "Ni", "Ni", "Ni", "Ni", "Ni", "Ni", "Ni", "Ni", "Ni", "Ni", "Ni", "Ni", "Ni", "Ni", "Ni", "Ni", "Ni", "Ni", "Ni", "Ni", "Ni"], "cell": [[10.4352, 0.0, 0.0], [0.0, 10.4352, 0.0], [0.0, 0.0, 10.4352]], "positions": [[0.0, 0.0, 0.0], [0.0, 1.7392, 1.7392], [1.7392, 0.0, 1.7392], [1.7392, 1.7392, 0.0], [0.0, 0.0, 3.4784], [0.0, 1.7392, 5.2176], [1.7392, 0.0, 5.2176], [1.7392, 1.7392, 3.4784], [0.0, 0.0, 6.9568], [0.0, 1.7392, 8.696], [1.7392, 0.0, 8.696], [1.7392, 1.7392, 6.9568], [0.0, 3.4784, 0.0], [0.0, 5.2176, 1.7392], [1.7392, 3.4784, 1.7392], [1.7392, 5.2176, 0.0], [0.0, 3.4784, 3.4784], [0.0, 5.2176, 5.2176], [1.7392, 3.4784, 5.2176], [1.7392, 5.2176, 3.4784], [0.0, 3.4784, 6.9568], [0.0, 5.2176, 8.696], [1.7392, 3.4784, 8.696], [1.7392, 5.2176, 6.9568], [0.0, 6.9568, 0.0], [0.0, 8.696, 1.7392], [1.7392, 6.9568, 1.7392], [1.7392, 8.696, 0.0], [0.0, 6.9568, 3.4784], [0.0, 8.696, 5.2176], [1.7392, 6.9568, 5.2176], [1.7392, 8.696, 3.4784], [0.0, 6.9568, 6.9568], [0.0, 8.696, 8.696], [1.7392, 6.9568, 8.696], [1.7392, 8.696, 6.9568], [3.4784, 0.0, 0.0], [3.4784, 1.7392, 1.7392], [5.2176, 0.0, 1.7392], [5.2176, 1.7392, 0.0], [3.4784, 0.0, 3.4784], [3.4784, 1.7392, 5.2176], [5.2176, 0.0, 5.2176], [5.2176, 1.7392, 3.4784], [3.4784, 0.0, 6.9568], [3.4784, 1.7392, 8.696], [5.2176, 0.0, 8.696], [5.2176, 1.7392, 6.9568], [3.4784, 3.4784, 0.0], [3.4784, 5.2176, 1.7392], [5.2176, 3.4784, 1.7392], [5.2176, 5.2176, 0.0], [3.4784, 3.4784, 3.4784], [3.4784, 5.2176, 5.2176], [5.2176, 3.4784, 5.2176], [5.2176, 5.2176, 3.4784], [3.4784, 3.4784, 6.9568], [3.4784, 5.2176, 8.696], [5.2176, 3.4784, 8.696], [5.2176, 5.2176, 6.9568], [3.4784, 6.9568, 0.0], [3.4784, 8.696, 1.7392], [5.2176, 6.9568, 1.7392], [5.2176, 8.696, 0.0], [3.4784, 6.9568, 3.4784], [3.4784, 8.696, 5.2176], [5.2176, 6.9568, 5.2176], [5.2176, 8.696, 3.4784], [3.4784, 6.9568, 6.9568], [3.4784, 8.696, 8.696], [5.2176, 6.9568, 8.696], [5.2176, 8.696, 6.9568], [6.9568, 0.0, 0.0], [6.9568, 1.7392, 1.7392], [8.696, 0.0, 1.7392], [8.696, 1.7392, 0.0], [6.9568, 0.0, 3.4784], [6.9568, 1.7392, 5.2176], [8.696, 0.0, 5.2176], [8.696, 1.7392, 3.4784], [6.9568, 0.0, 6.9568], [6.9568, 1.7392, 8.696], [8.696, 0.0, 8.696], [8.696, 1.7392, 6.9568], [6.9568, 3.4784, 0.0], [6.9568, 5.2176, 1.7392], [8.696, 3.4784, 1.7392], [8.696, 5.2176, 0.0], [6.9568, 3.4784, 3.4784], [6.9568, 5.2176, 5.2176], [8.696, 3.4784, 5.2176], [8.696, 5.2176, 3.4784], [6.9568, 3.4784, 6.9568], [6.9568, 5.2176, 8.696], [8.696, 3.4784, 8.696], [8.696, 5.2176, 6.9568], [6.9568, 6.9568, 0.0], [6.9568, 8.696, 1.7392], [8.696, 6.9568, 1.7392], [8.696, 8.696, 0.0], [6.9568, 6.9568, 3.4784], [6.9568, 8.696, 5.2176], [8.696, 6.9568, 5.2176], [8.696, 8.696, 3.4784], [6.9568, 6.9568, 6.9568], [6.9568, 8.696, 8.696], [8.696, 6.9568, 8.696], [8.696, 8.696, 6.9568]]}, "relaxed_by_dft_angstrom": {"symbols": ["Ni", "Ni", "Ni", "Ni", "Ni", "Ni", "Ni", "Ni", "Ni", "Ni", "Ni", "Ni", "Ni", "Ni", "Ni", "Ni", "Ni", "Ni", "Ni", "Ni", "Ni", "Ni", "Ni", "Ni", "Ni", "Ni", "Ni", "Ni", "Ni", "Ni", "Ni", "Ni", "Ni", "Ni", "Ni", "Ni", "Ni", "Ni", "Ni", "Ni", "Ni", "Ni", "Ni", "Ni", "Ni", "Ni", "Ni", "Ni", "Ni", "Ni", "Ni", "Ni", "Ni", "Ni", "Ni", "Ni", "Ni", "Ni", "Ni", "Ni", "Ni", "Ni", "Ni", "Ni", "Ni", "Ni", "Ni", "Ni", "Ni", "Ni", "Ni", "Ni", "Ni", "Ni", "Ni", "Ni", "Ni", "Ni", "Ni", "Ni", "Ni", "Ni", "Ni", "Ni", "Ni", "Ni", "Ni", "Ni", "Ni", "Ni", "Ni", "Ni", "Ni", "Ni", "Ni", "Ni", "Ni", "Ni", "Ni", "Ni", "Ni", "Ni", "Ni", "Ni", "Ni", "Ni", "Ni", "Ni"], "cell": [[10.4352, 0.0, 0.0], [0.0, 10.4352, 0.0], [0.0, 0.0, 10.4352]], "positions": [[-0.0, -0.0, -0.0], [-0.0, 1.7392, 1.7392], [1.7392, -0.0, 1.7392], [1.7392, 1.7392, -0.0], [-0.0, -0.0, 3.4784], [-0.0, 1.7392, 5.2176], [1.7392, -0.0, 5.2176], [1.7392, 1.7392, 3.4784], [-0.0, -0.0, 6.9568], [-0.0, 1.7392, 8.696], [1.7392, -0.0, 8.696], [1.7392, 1.7392, 6.9568], [-0.0, 3.4784, -0.0], [-0.0, 5.2176, 1.7392], [1.7392, 3.4784, 1.7392], [1.7392, 5.2176, -0.0], [-0.0, 3.4784, 3.4784], [-0.0, 5.2176, 5.2176], [1.7392, 3.4784, 5.2176], [1.7392, 5.2176, 3.4784], [-0.0, 3.4784, 6.9568], [-0.0, 5.2176, 8.696], [1.7392, 3.4784, 8.696], [1.7392, 5.2176, 6.9568], [-0.0, 6.9568, -0.0], [-0.0, 8.696, 1.7392], [1.7392, 6.9568, 1.7392], [1.7392, 8.696, -0.0], [-0.0, 6.9568, 3.4784], [-0.0, 8.696, 5.2176], [1.7392, 6.9568, 5.2176], [1.7392, 8.696, 3.4784], [-0.0, 6.9568, 6.9568], [-0.0, 8.696, 8.696], [1.7392, 6.9568, 8.696], [1.7392, 8.696, 6.9568], [3.4784, -0.0, -0.0], [3.4784, 1.7392, 1.7392], [5.2176, -0.0, 1.7392], [5.2176, 1.7392, -0.0], [3.4784, -0.0, 3.4784], [3.4784, 1.7392, 5.2176], [5.2176, -0.0, 5.2176], [5.2176, 1.7392, 3.4784], [3.4784, -0.0, 6.9568], [3.4784, 1.7392, 8.696], [5.2176, -0.0, 8.696], [5.2176, 1.7392, 6.9568], [3.4784, 3.4784, -0.0], [3.4784, 5.2176, 1.7392], [5.2176, 3.4784, 1.7392], [5.2176, 5.2176, -0.0], [3.4784, 3.4784, 3.4784], [3.4784, 5.2176, 5.2176], [5.2176, 3.4784, 5.2176], [5.2176, 5.2176, 3.4784], [3.4784, 3.4784, 6.9568], [3.4784, 5.2176, 8.696], [5.2176, 3.4784, 8.696], [5.2176, 5.2176, 6.9568], [3.4784, 6.9568, -0.0], [3.4784, 8.696, 1.7392], [5.2176, 6.9568, 1.7392], [5.2176, 8.696, -0.0], [3.4784, 6.9568, 3.4784], [3.4784, 8.696, 5.2176], [5.2176, 6.9568, 5.2176], [5.2176, 8.696, 3.4784], [3.4784, 6.9568, 6.9568], [3.4784, 8.696, 8.696], [5.2176, 6.9568, 8.696], [5.2176, 8.696, 6.9568], [6.9568, -0.0, -0.0], [6.9568, 1.7392, 1.7392], [8.696, -0.0, 1.7392], [8.696, 1.7392, -0.0], [6.9568, -0.0, 3.4784], [6.9568, 1.7392, 5.2176], [8.696, -0.0, 5.2176], [8.696, 1.7392, 3.4784], [6.9568, -0.0, 6.9568], [6.9568, 1.7392, 8.696], [8.696, -0.0, 8.696], [8.696, 1.7392, 6.9568], [6.9568, 3.4784, -0.0], [6.9568, 5.2176, 1.7392], [8.696, 3.4784, 1.7392], [8.696, 5.2176, -0.0], [6.9568, 3.4784, 3.4784], [6.9568, 5.2176, 5.2176], [8.696, 3.4784, 5.2176], [8.696, 5.2176, 3.4784], [6.9568, 3.4784, 6.9568], [6.9568, 5.2176, 8.696], [8.696, 3.4784, 8.696], [8.696, 5.2176, 6.9568], [6.9568, 6.9568, -0.0], [6.9568, 8.696, 1.7392], [8.696, 6.9568, 1.7392], [8.696, 8.696, -0.0], [6.9568, 6.9568, 3.4784], [6.9568, 8.696, 5.2176], [8.696, 6.9568, 5.2176], [8.696, 8.696, 3.4784], [6.9568, 6.9568, 6.9568], [6.9568, 8.696, 8.696], [8.696, 6.9568, 8.696], [8.696, 8.696, 6.9568]]}}, {"cell": "grain with one Be", "site": "in place of one Ni, 12 neighbours at 2.43 Å and the next at 3.47", "energy_from_the_grain_eV": 0.0, "dft_version": "0.2.0", "k_mesh": [6, 6, 6], "energy_eV": -625539.3620406667, "stress_GPa": [[0.4614, 0.0, -0.0], [0.0, 0.4614, -0.0], [-0.0, -0.0, 0.4614]], "total_site_moment_bohr_magnetons": 84.55, "start_made_by": "relaxation in the learned potential PET-OMat", "start_angstrom": {"symbols": ["Be", "Ni", "Ni", "Ni", "Ni", "Ni", "Ni", "Ni", "Ni", "Ni", "Ni", "Ni", "Ni", "Ni", "Ni", "Ni", "Ni", "Ni", "Ni", "Ni", "Ni", "Ni", "Ni", "Ni", "Ni", "Ni", "Ni", "Ni", "Ni", "Ni", "Ni", "Ni", "Ni", "Ni", "Ni", "Ni", "Ni", "Ni", "Ni", "Ni", "Ni", "Ni", "Ni", "Ni", "Ni", "Ni", "Ni", "Ni", "Ni", "Ni", "Ni", "Ni", "Ni", "Ni", "Ni", "Ni", "Ni", "Ni", "Ni", "Ni", "Ni", "Ni", "Ni", "Ni", "Ni", "Ni", "Ni", "Ni", "Ni", "Ni", "Ni", "Ni", "Ni", "Ni", "Ni", "Ni", "Ni", "Ni", "Ni", "Ni", "Ni", "Ni", "Ni", "Ni", "Ni", "Ni", "Ni", "Ni", "Ni", "Ni", "Ni", "Ni", "Ni", "Ni", "Ni", "Ni", "Ni", "Ni", "Ni", "Ni", "Ni", "Ni", "Ni", "Ni", "Ni", "Ni", "Ni", "Ni"], "cell": [[10.4352, 0.0, 0.0], [0.0, 10.4352, 0.0], [0.0, 0.0, 10.4352]], "positions": [[0.001142, 0.002503, 0.005775], [0.001142, 1.718578, 1.72185], [1.717216, 0.002503, 1.72185], [1.717216, 1.718578, 0.005775], [0.001142, 0.002503, 3.480477], [0.001142, 1.741178, 5.223375], [1.739816, 0.002503, 5.223375], [1.736328, 1.73769, 3.477562], [0.001142, 0.002503, 6.966273], [0.001142, 1.718578, 8.724901], [1.717216, 0.002503, 8.724901], [1.736328, 1.73769, 6.969188], [0.001142, 3.477205, 0.005775], [0.001142, 5.220103, 1.74445], [1.736328, 3.47429, 1.740961], [1.739816, 5.220103, 0.005775], [0.001142, 3.480535, 3.483807], [0.001142, 5.220103, 5.223375], [1.740734, 3.479071, 5.223375], [1.740734, 5.220103, 3.482342], [0.001142, 3.480535, 6.962943], [0.001142, 5.220103, 8.7023], [1.736328, 3.47429, 8.705789], [1.740734, 5.220103, 6.964408], [0.001142, 6.963001, 0.005775], [0.001142, 8.721629, 1.72185], [1.736328, 6.965917, 1.740961], [1.717216, 8.721629, 0.005775], [0.001142, 6.959671, 3.483807], [0.001142, 8.699028, 5.223375], [1.740734, 6.961136, 5.223375], [1.736328, 8.702517, 3.477562], [0.001142, 6.959671, 6.962943], [0.001142, 8.721629, 8.724901], [1.736328, 6.965917, 8.705789], [1.736328, 8.702517, 6.969188], [3.475844, 0.002503, 0.005775], [3.472928, 1.73769, 1.740961], [5.218742, 0.002503, 1.74445], [5.218742, 1.741178, 0.005775], [3.479173, 0.002503, 3.483807], [3.477709, 1.742096, 5.223375], [5.218742, 0.002503, 5.223375], [5.218742, 1.742096, 3.482342], [3.479173, 0.002503, 6.962943], [3.472928, 1.73769, 8.705789], [5.218742, 0.002503, 8.7023], [5.218742, 1.742096, 6.964408], [3.479173, 3.480535, 0.005775], [3.477709, 5.220103, 1.745367], [5.218742, 3.479071, 1.745367], [5.218742, 5.220103, 0.005775], [3.47677, 3.478132, 3.481404], [3.479115, 5.220103, 5.223375], [5.218742, 3.480477, 5.223375], [5.218742, 5.220103, 3.483749], [3.47677, 3.478132, 6.965347], [3.477709, 5.220103, 8.701383], [5.218742, 3.479071, 8.701383], [5.218742, 5.220103, 6.963001], [3.479173, 6.959671, 0.005775], [3.472928, 8.702517, 1.740961], [5.218742, 6.961136, 1.745367], [5.218742, 8.699028, 0.005775], [3.47677, 6.962075, 3.481404], [3.477709, 8.698111, 5.223375], [5.218742, 6.959729, 5.223375], [5.218742, 8.698111, 3.482342], [3.47677, 6.962075, 6.965347], [3.472928, 8.702517, 8.705789], [5.218742, 6.961136, 8.701383], [5.218742, 8.698111, 6.964408], [6.961639, 0.002503, 0.005775], [6.964555, 1.73769, 1.740961], [8.720267, 0.002503, 1.72185], [8.720267, 1.718578, 0.005775], [6.95831, 0.002503, 3.483807], [6.959774, 1.742096, 5.223375], [8.697667, 0.002503, 5.223375], [8.701155, 1.73769, 3.477562], [6.95831, 0.002503, 6.962943], [6.964555, 1.73769, 8.705789], [8.720267, 0.002503, 8.724901], [8.701155, 1.73769, 6.969188], [6.95831, 3.480535, 0.005775], [6.959774, 5.220103, 1.745367], [8.701155, 3.47429, 1.740961], [8.697667, 5.220103, 0.005775], [6.960713, 3.478132, 3.481404], [6.958368, 5.220103, 5.223375], [8.696749, 3.479071, 5.223375], [8.696749, 5.220103, 3.482342], [6.960713, 3.478132, 6.965347], [6.959774, 5.220103, 8.701383], [8.701155, 3.47429, 8.705789], [8.696749, 5.220103, 6.964408], [6.95831, 6.959671, 0.005775], [6.964555, 8.702517, 1.740961], [8.701155, 6.965917, 1.740961], [8.720267, 8.721629, 0.005775], [6.960713, 6.962075, 3.481404], [6.959774, 8.698111, 5.223375], [8.696749, 6.961136, 5.223375], [8.701155, 8.702517, 3.477562], [6.960713, 6.962075, 6.965347], [6.964555, 8.702517, 8.705789], [8.701155, 6.965917, 8.705789], [8.701155, 8.702517, 6.969188]]}, "relaxed_by_dft_angstrom": {"symbols": ["Be", "Ni", "Ni", "Ni", "Ni", "Ni", "Ni", "Ni", "Ni", "Ni", "Ni", "Ni", "Ni", "Ni", "Ni", "Ni", "Ni", "Ni", "Ni", "Ni", "Ni", "Ni", "Ni", "Ni", "Ni", "Ni", "Ni", "Ni", "Ni", "Ni", "Ni", "Ni", "Ni", "Ni", "Ni", "Ni", "Ni", "Ni", "Ni", "Ni", "Ni", "Ni", "Ni", "Ni", "Ni", "Ni", "Ni", "Ni", "Ni", "Ni", "Ni", "Ni", "Ni", "Ni", "Ni", "Ni", "Ni", "Ni", "Ni", "Ni", "Ni", "Ni", "Ni", "Ni", "Ni", "Ni", "Ni", "Ni", "Ni", "Ni", "Ni", "Ni", "Ni", "Ni", "Ni", "Ni", "Ni", "Ni", "Ni", "Ni", "Ni", "Ni", "Ni", "Ni", "Ni", "Ni", "Ni", "Ni", "Ni", "Ni", "Ni", "Ni", "Ni", "Ni", "Ni", "Ni", "Ni", "Ni", "Ni", "Ni", "Ni", "Ni", "Ni", "Ni", "Ni", "Ni", "Ni", "Ni"], "cell": [[10.4352, 0.0, 0.0], [0.0, 10.4352, 0.0], [0.0, 0.0, 10.4352]], "positions": [[0.001142, 0.002503, 0.005775], [0.001142, 1.718578, 1.72185], [1.717216, 0.002503, 1.72185], [1.717216, 1.718578, 0.005775], [0.001142, 0.002503, 3.480477], [0.001142, 1.741178, 5.223375], [1.739817, 0.002503, 5.223375], [1.736328, 1.73769, 3.477562], [0.001142, 0.002503, 6.966273], [0.001142, 1.718578, 8.724901], [1.717216, 0.002503, 8.724901], [1.736328, 1.73769, 6.969188], [0.001142, 3.477205, 0.005775], [0.001142, 5.220103, 1.74445], [1.736328, 3.47429, 1.740961], [1.739817, 5.220103, 0.005775], [0.001142, 3.480535, 3.483807], [0.001142, 5.220103, 5.223375], [1.740734, 3.479071, 5.223375], [1.740734, 5.220103, 3.482342], [0.001142, 3.480535, 6.962943], [0.001142, 5.220103, 8.7023], [1.736328, 3.47429, 8.705789], [1.740734, 5.220103, 6.964408], [0.001142, 6.963001, 0.005775], [0.001142, 8.721629, 1.72185], [1.736328, 6.965917, 1.740961], [1.717216, 8.721629, 0.005775], [0.001142, 6.959671, 3.483807], [0.001142, 8.699028, 5.223375], [1.740734, 6.961136, 5.223375], [1.736328, 8.702517, 3.477562], [0.001142, 6.959671, 6.962943], [0.001142, 8.721629, 8.724901], [1.736328, 6.965917, 8.705789], [1.736328, 8.702517, 6.969188], [3.475844, 0.002503, 0.005775], [3.472928, 1.73769, 1.740961], [5.218742, 0.002503, 1.74445], [5.218742, 1.741178, 0.005775], [3.479174, 0.002503, 3.483807], [3.477709, 1.742096, 5.223375], [5.218742, 0.002503, 5.223375], [5.218742, 1.742096, 3.482342], [3.479174, 0.002503, 6.962943], [3.472928, 1.73769, 8.705789], [5.218742, 0.002503, 8.7023], [5.218742, 1.742096, 6.964408], [3.479174, 3.480535, 0.005775], [3.477709, 5.220103, 1.745367], [5.218742, 3.479071, 1.745367], [5.218742, 5.220103, 0.005775], [3.47677, 3.478132, 3.481404], [3.479116, 5.220103, 5.223375], [5.218742, 3.480477, 5.223375], [5.218742, 5.220103, 3.483749], [3.47677, 3.478132, 6.965347], [3.477709, 5.220103, 8.701383], [5.218742, 3.479071, 8.701383], [5.218742, 5.220103, 6.963001], [3.479174, 6.959671, 0.005775], [3.472928, 8.702517, 1.740961], [5.218742, 6.961136, 1.745367], [5.218742, 8.699028, 0.005775], [3.47677, 6.962075, 3.481404], [3.477709, 8.698111, 5.223375], [5.218742, 6.959729, 5.223375], [5.218742, 8.698111, 3.482342], [3.47677, 6.962075, 6.965347], [3.472928, 8.702517, 8.705789], [5.218742, 6.961136, 8.701383], [5.218742, 8.698111, 6.964408], [6.96164, 0.002503, 0.005775], [6.964555, 1.73769, 1.740961], [8.720267, 0.002503, 1.72185], [8.720267, 1.718578, 0.005775], [6.95831, 0.002503, 3.483807], [6.959774, 1.742096, 5.223375], [8.697667, 0.002503, 5.223375], [8.701155, 1.73769, 3.477562], [6.95831, 0.002503, 6.962943], [6.964555, 1.73769, 8.705789], [8.720267, 0.002503, 8.724901], [8.701155, 1.73769, 6.969188], [6.95831, 3.480535, 0.005775], [6.959774, 5.220103, 1.745367], [8.701155, 3.47429, 1.740961], [8.697667, 5.220103, 0.005775], [6.960713, 3.478132, 3.481404], [6.958368, 5.220103, 5.223375], [8.696749, 3.479071, 5.223375], [8.696749, 5.220103, 3.482342], [6.960713, 3.478132, 6.965347], [6.959774, 5.220103, 8.701383], [8.701155, 3.47429, 8.705789], [8.696749, 5.220103, 6.964408], [6.95831, 6.959671, 0.005775], [6.964555, 8.702517, 1.740961], [8.701155, 6.965917, 1.740961], [8.720267, 8.721629, 0.005775], [6.960713, 6.962075, 3.481404], [6.959774, 8.698111, 5.223375], [8.696749, 6.961136, 5.223375], [8.701155, 8.702517, 3.477562], [6.960713, 6.962075, 6.965347], [6.964555, 8.702517, 8.705789], [8.701155, 6.965917, 8.705789], [8.701155, 8.702517, 6.969188]]}}, {"cell": "clean Σ5(210) tilt boundary", "dft_version": "0.2.0", "k_mesh": [5, 4, 2], "energy_eV": -514375.4687607335, "stress_GPa": [[2.1371, 0.0001, -0.1348], [0.0001, 3.2277, -0.0637], [-0.1348, -0.0637, -0.5934]], "total_site_moment_bohr_magnetons": 72.12, "start_made_by": "relaxation in the learned potential PET-OMat", "start_angstrom": {"symbols": ["Ni", "Ni", "Ni", "Ni", "Ni", "Ni", "Ni", "Ni", "Ni", "Ni", "Ni", "Ni", "Ni", "Ni", "Ni", "Ni", "Ni", "Ni", "Ni", "Ni", "Ni", "Ni", "Ni", "Ni", "Ni", "Ni", "Ni", "Ni", "Ni", "Ni", "Ni", "Ni", "Ni", "Ni", "Ni", "Ni", "Ni", "Ni", "Ni", "Ni", "Ni", "Ni", "Ni", "Ni", "Ni", "Ni", "Ni", "Ni", "Ni", "Ni", "Ni", "Ni", "Ni", "Ni", "Ni", "Ni", "Ni", "Ni", "Ni", "Ni", "Ni", "Ni", "Ni", "Ni", "Ni", "Ni", "Ni", "Ni", "Ni", "Ni", "Ni", "Ni", "Ni", "Ni", "Ni", "Ni", "Ni", "Ni", "Ni", "Ni", "Ni", "Ni", "Ni", "Ni", "Ni", "Ni", "Ni", "Ni"], "cell": [[6.9568, 0.0, 0.0], [0.0, 7.777939, -0.0], [-0.028987, 1.490772, 17.769768]], "positions": [[1.725689, 1.976491, 14.00694], [3.465594, 3.524766, 14.529342], [1.725414, 5.067471, 15.390601], [1.724205, 2.766764, 16.230009], [3.46329, 4.294978, 16.908952], [6.940482, 1.99427, 17.748361], [1.750888, 2.046204, 0.839851], [3.490792, 3.594479, 1.362253], [3.485547, 1.214253, 2.464736], [1.741833, 2.018969, 4.109696], [1.741341, 7.460923, 3.548519], [6.948535, 8.245686, 12.904457], [1.735941, 1.999016, 11.820674], [3.474649, 3.552001, 11.259497], [3.475516, 1.204352, 10.425096], [1.737266, 2.798121, 9.601908], [1.737673, 8.230225, 8.861344], [3.477462, 2.002513, 8.084547], [1.73902, 3.568457, 7.284646], [1.739609, 1.229714, 6.507849], [3.479215, 2.772849, 5.767285], [3.480165, 0.477648, 4.944097], [3.464889, 5.86546, 14.00694], [5.204794, 7.413736, 14.529342], [3.464614, 8.956441, 15.390601], [3.463405, 6.655733, 16.230009], [5.20249, 8.183947, 16.908952], [1.722882, 5.88324, 17.748361], [3.490088, 5.935173, 0.839851], [5.229992, 7.483448, 1.362253], [5.224747, 5.103223, 2.464736], [3.481033, 5.907939, 4.109696], [3.480541, 3.571954, 3.548519], [1.730935, 4.356716, 12.904457], [3.475141, 5.887986, 11.820674], [5.213849, 7.44097, 11.259497], [5.214716, 5.093322, 10.425096], [3.476466, 6.68709, 9.601908], [3.476873, 4.341256, 8.861344], [5.216662, 5.891482, 8.084547], [3.47822, 7.457426, 7.284646], [3.478809, 5.118683, 6.507849], [5.218415, 6.661819, 5.767285], [5.219365, 4.366617, 4.944097], [5.204089, 1.976491, 14.00694], [6.943994, 3.524766, 14.529342], [5.203814, 5.067471, 15.390601], [5.202605, 2.766764, 16.230009], [6.94169, 4.294978, 16.908952], [3.462082, 1.99427, 17.748361], [5.229288, 2.046204, 0.839851], [6.969192, 3.594479, 1.362253], [6.963947, 1.214253, 2.464736], [5.220233, 2.018969, 4.109696], [5.219741, 7.460923, 3.548519], [3.470135, 8.245686, 12.904457], [5.214341, 1.999016, 11.820674], [6.953049, 3.552001, 11.259497], [6.953916, 1.204352, 10.425096], [5.215666, 2.798121, 9.601908], [5.216073, 8.230225, 8.861344], [6.955862, 2.002513, 8.084547], [5.21742, 3.568457, 7.284646], [5.218009, 1.229714, 6.507849], [6.957615, 2.772849, 5.767285], [6.958565, 0.477648, 4.944097], [6.943289, 5.86546, 14.00694], [1.726394, 7.413736, 14.529342], [6.943014, 8.956441, 15.390601], [6.941805, 6.655733, 16.230009], [1.72409, 8.183947, 16.908952], [5.201282, 5.88324, 17.748361], [6.968488, 5.935173, 0.839851], [1.751592, 7.483448, 1.362253], [1.746347, 5.103223, 2.464736], [6.959433, 5.907939, 4.109696], [6.958941, 3.571954, 3.548519], [5.209335, 4.356716, 12.904457], [6.953541, 5.887986, 11.820674], [1.735449, 7.44097, 11.259497], [1.736316, 5.093322, 10.425096], [6.954866, 6.68709, 9.601908], [6.955273, 4.341256, 8.861344], [1.738262, 5.891482, 8.084547], [6.95662, 7.457426, 7.284646], [6.957209, 5.118683, 6.507849], [1.740015, 6.661819, 5.767285], [1.740965, 4.366617, 4.944097]]}, "relaxed_by_dft_angstrom": {"symbols": ["Ni", "Ni", "Ni", "Ni", "Ni", "Ni", "Ni", "Ni", "Ni", "Ni", "Ni", "Ni", "Ni", "Ni", "Ni", "Ni", "Ni", "Ni", "Ni", "Ni", "Ni", "Ni", "Ni", "Ni", "Ni", "Ni", "Ni", "Ni", "Ni", "Ni", "Ni", "Ni", "Ni", "Ni", "Ni", "Ni", "Ni", "Ni", "Ni", "Ni", "Ni", "Ni", "Ni", "Ni", "Ni", "Ni", "Ni", "Ni", "Ni", "Ni", "Ni", "Ni", "Ni", "Ni", "Ni", "Ni", "Ni", "Ni", "Ni", "Ni", "Ni", "Ni", "Ni", "Ni", "Ni", "Ni", "Ni", "Ni", "Ni", "Ni", "Ni", "Ni", "Ni", "Ni", "Ni", "Ni", "Ni", "Ni", "Ni", "Ni", "Ni", "Ni", "Ni", "Ni", "Ni", "Ni", "Ni", "Ni"], "cell": [[6.9568, 0.0, 0.0], [0.0, 7.777939, 0.0], [-0.028987, 1.490772, 17.769768]], "positions": [[1.725985, 1.972552, 14.000252], [3.465675, 3.532944, 14.53777], [1.725301, 5.07047, 15.395501], [1.724402, 2.764962, 16.223142], [3.463093, 4.296779, 16.915819], [6.940594, 1.991271, 17.74346], [1.750807, 2.038026, 0.831423], [3.490496, 3.598417, 1.368941], [3.485881, 1.221099, 2.466996], [1.742325, 2.009432, 4.12137], [1.741879, 7.462393, 3.549347], [6.948201, 8.238841, 12.902197], [1.735403, 1.997546, 11.819846], [3.474157, 3.561537, 11.247823], [3.475233, 1.210341, 10.416541], [1.736974, 2.797215, 9.600503], [1.737571, 8.229402, 8.856808], [3.477402, 2.004237, 8.085435], [1.739079, 3.566733, 7.283758], [1.739711, 1.230537, 6.512385], [3.479508, 2.773755, 5.76869], [3.480449, 0.471659, 4.952652], [3.465185, 5.861522, 14.000252], [5.204875, 7.421913, 14.53777], [3.464501, 8.95944, 15.395501], [3.463602, 6.653932, 16.223142], [5.202293, 8.185749, 16.915819], [1.722994, 5.880241, 17.74346], [3.490007, 5.926995, 0.831423], [5.229696, 7.487387, 1.368941], [5.225081, 5.110068, 2.466996], [3.481525, 5.898402, 4.12137], [3.481079, 3.573424, 3.549347], [1.730601, 4.349871, 12.902197], [3.474603, 5.886515, 11.819846], [5.213357, 7.450507, 11.247823], [5.214433, 5.09931, 10.416541], [3.476174, 6.686184, 9.600503], [3.476771, 4.340433, 8.856808], [5.216602, 5.893207, 8.085435], [3.478279, 7.455702, 7.283758], [3.478911, 5.119506, 6.512385], [5.218708, 6.662724, 5.76869], [5.219649, 4.360629, 4.952652], [5.204385, 1.972552, 14.000252], [6.944075, 3.532944, 14.53777], [5.203701, 5.07047, 15.395501], [5.202802, 2.764962, 16.223142], [6.941493, 4.296779, 16.915819], [3.462194, 1.991271, 17.74346], [5.229207, 2.038026, 0.831423], [6.968896, 3.598417, 1.368941], [6.964281, 1.221099, 2.466996], [5.220725, 2.009432, 4.12137], [5.220279, 7.462393, 3.549347], [3.469801, 8.238841, 12.902197], [5.213803, 1.997546, 11.819846], [6.952557, 3.561537, 11.247823], [6.953633, 1.210341, 10.416541], [5.215374, 2.797215, 9.600503], [5.215971, 8.229402, 8.856808], [6.955802, 2.004237, 8.085435], [5.217479, 3.566733, 7.283758], [5.218111, 1.230537, 6.512385], [6.957908, 2.773755, 5.76869], [6.958849, 0.471659, 4.952652], [6.943585, 5.861522, 14.000252], [1.726475, 7.421913, 14.53777], [6.942901, 8.95944, 15.395501], [6.942002, 6.653932, 16.223142], [1.723893, 8.185749, 16.915819], [5.201394, 5.880241, 17.74346], [6.968407, 5.926995, 0.831423], [1.751296, 7.487387, 1.368941], [1.746681, 5.110068, 2.466996], [6.959925, 5.898402, 4.12137], [6.959479, 3.573424, 3.549347], [5.209001, 4.349871, 12.902197], [6.953003, 5.886515, 11.819846], [1.734957, 7.450507, 11.247823], [1.736033, 5.09931, 10.416541], [6.954574, 6.686184, 9.600503], [6.955171, 4.340433, 8.856808], [1.738202, 5.893207, 8.085435], [6.956679, 7.455702, 7.283758], [6.957311, 5.119506, 6.512385], [1.740308, 6.662724, 5.76869], [1.741249, 4.360629, 4.952652]]}}, {"cell": "Σ5(210) tilt boundary with one Be", "site": "interstitial, 9 neighbours at 2.07–2.41 Å and the next at 2.83", "energy_from_the_grain_eV": -0.527, "dft_version": "0.2.0", "k_mesh": [5, 4, 2], "energy_eV": -514469.8405154411, "stress_GPa": [[1.3232, -0.0002, -0.1431], [-0.0002, 2.3195, -0.0809], [-0.1431, -0.0809, -2.1017]], "total_site_moment_bohr_magnetons": 70.78, "start_made_by": "relaxation in the learned potential PET-OMat", "start_angstrom": {"symbols": ["Ni", "Ni", "Ni", "Ni", "Ni", "Ni", "Ni", "Ni", "Ni", "Ni", "Ni", "Ni", "Ni", "Ni", "Ni", "Ni", "Ni", "Ni", "Ni", "Ni", "Ni", "Ni", "Ni", "Ni", "Ni", "Ni", "Ni", "Ni", "Ni", "Ni", "Ni", "Ni", "Ni", "Ni", "Ni", "Ni", "Ni", "Ni", "Ni", "Ni", "Ni", "Ni", "Ni", "Ni", "Ni", "Ni", "Ni", "Ni", "Ni", "Ni", "Ni", "Ni", "Ni", "Ni", "Ni", "Ni", "Ni", "Ni", "Ni", "Ni", "Ni", "Ni", "Ni", "Ni", "Ni", "Ni", "Ni", "Ni", "Ni", "Ni", "Ni", "Ni", "Ni", "Ni", "Ni", "Ni", "Ni", "Ni", "Ni", "Ni", "Ni", "Ni", "Ni", "Ni", "Ni", "Ni", "Ni", "Ni", "Be"], "cell": [[6.9568, 0.0, 0.0], [0.0, 7.777939, 0.0], [-0.028987, 1.490772, 17.769768]], "positions": [[1.725966, 1.953004, 13.993546], [3.454815, 3.519056, 14.546627], [1.726779, 5.056562, 15.43646], [1.725598, 2.761691, 16.230423], [3.472154, 4.296523, 16.923128], [6.941572, 2.001098, 17.758921], [1.751554, 2.049009, 0.83571], [3.496816, 3.604085, 1.370487], [3.483311, 1.230138, 2.468368], [1.741886, 2.01482, 4.109479], [1.740911, 7.463665, 3.546648], [6.895775, 8.17242, 12.900112], [1.735312, 1.970783, 11.81868], [3.463926, 3.537143, 11.232594], [3.465746, 1.209773, 10.383365], [1.736486, 2.781657, 9.58529], [1.73717, 8.225648, 8.826264], [3.475388, 2.003288, 8.061544], [1.738593, 3.564045, 7.272636], [1.739264, 1.232428, 6.492276], [3.477242, 2.776335, 5.755752], [3.47617, 0.47593, 4.940991], [3.432332, 5.853415, 14.018944], [5.205424, 7.458636, 14.720878], [3.457313, 8.968507, 15.420741], [3.453596, 6.655447, 16.253739], [5.202964, 8.202571, 16.987853], [1.724156, 5.885526, 17.764731], [3.491578, 5.937317, 0.856711], [5.23035, 7.511616, 1.397728], [5.225145, 5.112067, 2.47194], [3.48097, 5.901316, 4.114968], [3.478621, 3.57907, 3.545722], [1.730672, 4.341682, 12.900002], [3.427042, 5.863194, 11.78933], [5.213426, 7.477916, 11.062111], [5.214154, 5.085149, 10.419665], [3.460937, 6.676713, 9.563409], [3.48454, 4.330123, 8.840452], [5.216135, 5.888001, 8.076842], [3.474462, 7.453606, 7.259129], [3.480978, 5.116504, 6.500006], [5.218112, 6.659635, 5.764496], [5.219146, 4.361959, 4.944284], [5.204795, 1.959463, 14.002101], [6.956403, 3.518883, 14.547368], [5.204487, 5.063482, 15.387605], [5.203823, 2.762643, 16.224925], [6.93473, 4.296648, 16.92298], [3.463287, 2.001073, 17.758992], [5.230055, 2.046995, 0.833515], [6.964097, 3.604204, 1.370449], [6.96735, 1.230325, 2.46836], [5.220303, 2.016492, 4.105405], [5.219119, 7.465102, 3.562245], [3.523274, 8.172331, 12.899251], [5.213659, 1.97136, 11.806701], [6.9626, 3.537599, 11.232899], [6.963064, 1.209981, 10.383475], [5.214926, 2.786158, 9.589668], [5.215899, 8.238563, 8.780153], [6.957056, 2.00326, 8.061457], [5.21692, 3.562702, 7.270969], [5.217704, 1.235601, 6.476037], [6.959158, 2.776311, 5.755714], [6.962094, 0.475898, 4.940896], [6.979309, 5.852279, 14.020375], [1.72732, 7.426406, 14.558726], [6.951431, 8.968458, 15.421166], [6.954278, 6.655395, 16.254123], [1.724911, 8.190886, 16.936423], [5.202468, 5.884882, 17.74618], [6.968092, 5.937333, 0.857], [1.751914, 7.500854, 1.374779], [1.746782, 5.110499, 2.471624], [6.959358, 5.901418, 4.114881], [6.960085, 3.579145, 3.545671], [5.209641, 4.257929, 12.899515], [6.997415, 5.864616, 11.791146], [1.734571, 7.447909, 11.219838], [1.734851, 5.07054, 10.362758], [6.968838, 6.676611, 9.563896], [6.946271, 4.329939, 8.8401], [1.737654, 5.883607, 8.058545], [6.959633, 7.453566, 7.259094], [6.954175, 5.11652, 6.499899], [1.739785, 6.660334, 5.756121], [1.740727, 4.362568, 4.9467], [5.209109, 6.462926, 12.890264]]}, "relaxed_by_dft_angstrom": {"symbols": ["Ni", "Ni", "Ni", "Ni", "Ni", "Ni", "Ni", "Ni", "Ni", "Ni", "Ni", "Ni", "Ni", "Ni", "Ni", "Ni", "Ni", "Ni", "Ni", "Ni", "Ni", "Ni", "Ni", "Ni", "Ni", "Ni", "Ni", "Ni", "Ni", "Ni", "Ni", "Ni", "Ni", "Ni", "Ni", "Ni", "Ni", "Ni", "Ni", "Ni", "Ni", "Ni", "Ni", "Ni", "Ni", "Ni", "Ni", "Ni", "Ni", "Ni", "Ni", "Ni", "Ni", "Ni", "Ni", "Ni", "Ni", "Ni", "Ni", "Ni", "Ni", "Ni", "Ni", "Ni", "Ni", "Ni", "Ni", "Ni", "Ni", "Ni", "Ni", "Ni", "Ni", "Ni", "Ni", "Ni", "Ni", "Ni", "Ni", "Ni", "Ni", "Ni", "Ni", "Ni", "Ni", "Ni", "Ni", "Ni", "Be"], "cell": [[6.9568, 0.0, 0.0], [0.0, 7.777939, 0.0], [-0.028987, 1.490772, 17.769768]], "positions": [[1.726247, 1.953999, 13.994513], [3.455256, 3.514632, 14.548466], [1.726618, 5.055453, 15.439175], [1.72505, 2.762908, 16.231538], [3.471903, 4.298812, 16.921931], [6.940724, 2.001626, 17.759117], [1.7513, 2.047109, 0.836833], [3.494823, 3.602001, 1.370831], [3.48203, 1.228339, 2.468337], [1.742254, 2.01581, 4.110097], [1.741658, 7.464861, 3.546074], [6.901409, 8.180764, 12.899863], [1.735477, 1.969708, 11.818983], [3.46334, 3.532324, 11.23119], [3.466364, 1.208123, 10.38406], [1.736535, 2.781718, 9.585523], [1.737275, 8.226616, 8.827264], [3.476322, 2.00371, 8.062141], [1.738757, 3.564281, 7.272276], [1.739467, 1.231784, 6.493136], [3.477985, 2.776307, 5.755665], [3.477498, 0.476734, 4.940438], [3.429292, 5.850007, 14.020911], [5.205025, 7.457827, 14.71068], [3.456812, 8.968246, 15.421004], [3.453248, 6.657031, 16.253802], [5.202544, 8.201165, 16.98099], [1.723594, 5.886384, 17.765121], [3.491722, 5.937051, 0.857311], [5.230155, 7.50849, 1.394125], [5.225231, 5.109005, 2.470587], [3.481122, 5.902825, 4.112251], [3.479555, 3.57885, 3.545885], [1.730808, 4.340774, 12.900184], [3.425702, 5.859295, 11.78877], [5.213513, 7.478221, 11.074087], [5.214156, 5.087365, 10.417772], [3.463184, 6.678241, 9.564752], [3.484386, 4.332324, 8.840724], [5.216224, 5.88791, 8.073991], [3.475759, 7.454329, 7.259885], [3.48048, 5.116877, 6.497913], [5.218424, 6.660579, 5.762349], [5.219413, 4.363117, 4.942937], [5.204797, 1.961766, 14.004563], [6.955469, 3.5143, 14.548658], [5.204254, 5.067528, 15.389519], [5.203319, 2.765216, 16.229752], [6.934162, 4.298955, 16.921674], [3.462997, 2.001551, 17.759189], [5.229745, 2.047194, 0.838971], [6.965683, 3.602057, 1.370725], [6.968574, 1.228595, 2.468256], [5.220672, 2.017318, 4.104829], [5.219949, 7.464499, 3.558795], [3.516943, 8.180683, 12.899202], [5.213626, 1.974852, 11.807244], [6.962957, 3.532651, 11.231597], [6.962152, 1.208126, 10.384296], [5.215123, 2.788172, 9.587792], [5.21589, 8.237694, 8.785303], [6.956328, 2.003637, 8.062065], [5.217111, 3.564136, 7.26999], [5.21792, 1.235664, 6.47688], [6.958939, 2.776319, 5.755619], [6.961351, 0.476737, 4.940372], [6.982303, 5.848713, 14.022311], [1.726995, 7.420637, 14.562529], [6.951474, 8.968287, 15.421235], [6.953479, 6.656995, 16.254153], [1.724442, 8.191599, 16.934589], [5.201937, 5.885527, 17.749472], [6.967382, 5.937093, 0.857407], [1.751727, 7.498063, 1.373854], [1.746802, 5.108423, 2.471246], [6.960008, 5.902855, 4.112224], [6.960724, 3.57889, 3.545857], [5.209057, 4.259801, 12.90061], [6.999669, 5.860633, 11.790152], [1.734771, 7.440742, 11.215901], [1.73498, 5.069951, 10.360805], [6.966856, 6.678318, 9.565029], [6.946612, 4.332218, 8.84048], [1.737819, 5.885407, 8.058571], [6.958657, 7.4543, 7.259901], [6.955113, 5.116865, 6.497854], [1.74004, 6.661909, 5.7555], [1.741041, 4.364187, 4.945736], [5.209421, 6.466171, 12.88878]]}}, {"cell": "Σ5(210) tilt boundary with one Be", "site": "in place of one Ni, 0.3 Å from site 1, with like sites only 2.18 Å apart, 9 neighbours at 2.13–2.42 Å and the next at 3.02", "energy_from_the_grain_eV": -0.315, "dft_version": "0.2.0", "k_mesh": [5, 4, 2], "energy_eV": -508624.3384505514, "stress_GPa": [[2.7446, 0.0051, -0.1405], [0.0051, 3.8725, 0.5342], [-0.1405, 0.5342, 1.0811]], "total_site_moment_bohr_magnetons": 70.35, "start_made_by": "relaxation in the learned potential PET-OMat", "start_angstrom": {"symbols": ["Ni", "Ni", "Ni", "Ni", "Ni", "Ni", "Ni", "Ni", "Ni", "Ni", "Ni", "Ni", "Ni", "Ni", "Ni", "Ni", "Ni", "Ni", "Ni", "Ni", "Ni", "Ni", "Ni", "Ni", "Ni", "Ni", "Ni", "Ni", "Ni", "Ni", "Ni", "Ni", "Ni", "Ni", "Ni", "Ni", "Ni", "Ni", "Ni", "Ni", "Ni", "Ni", "Ni", "Ni", "Ni", "Ni", "Ni", "Ni", "Ni", "Ni", "Ni", "Be", "Ni", "Ni", "Ni", "Ni", "Ni", "Ni", "Ni", "Ni", "Ni", "Ni", "Ni", "Ni", "Ni", "Ni", "Ni", "Ni", "Ni", "Ni", "Ni", "Ni", "Ni", "Ni", "Ni", "Ni", "Ni", "Ni", "Ni", "Ni", "Ni", "Ni", "Ni", "Ni", "Ni", "Ni", "Ni", "Ni"], "cell": [[6.9568, 0.0, 0.0], [0.0, 7.777939, 0.0], [-0.028987, 1.490772, 17.769768]], "positions": [[1.719177, 2.17269, 14.017445], [3.465979, 3.723078, 14.572528], [1.705573, 5.276775, 15.428384], [1.704362, 2.996435, 16.284436], [3.464915, 4.527056, 16.887696], [6.939376, 2.225801, 17.780246], [1.506769, 2.390804, 1.245844], [3.488665, 3.706596, 1.298054], [3.488652, 1.186829, 2.480062], [1.731641, 1.801958, 4.084506], [1.772945, 7.201029, 3.456559], [6.949266, 8.311948, 12.92272], [1.735219, 1.935878, 11.827694], [3.47499, 3.499016, 11.270188], [3.475687, 1.130953, 10.412804], [1.737464, 2.697447, 9.592271], [1.738421, 8.11422, 8.842789], [3.477946, 1.874167, 8.060281], [1.734828, 3.418148, 7.248093], [1.737917, 1.068845, 6.47679], [3.4797, 2.603592, 5.725937], [3.479874, 0.28013, 4.912009], [3.464045, 6.046886, 14.013939], [5.199961, 7.617497, 14.592108], [3.464255, 9.183962, 15.434579], [3.462708, 6.878958, 16.251355], [5.194242, 8.403833, 16.954999], [1.711445, 6.097842, 17.778143], [3.485197, 6.102528, 0.975429], [5.178034, 7.761512, 1.320223], [5.220639, 4.934198, 2.4536], [3.481296, 5.68137, 4.123655], [3.481832, 3.370357, 3.488843], [1.726388, 4.420175, 12.915955], [3.475398, 5.824181, 11.825841], [5.215315, 7.389217, 11.268922], [5.213504, 5.018052, 10.411416], [3.476687, 6.587581, 9.595307], [3.477363, 4.222156, 8.840697], [5.215371, 5.759975, 8.064937], [3.478603, 7.305204, 7.257482], [3.479307, 4.946705, 6.477244], [5.218505, 6.481588, 5.727409], [5.256633, 4.155401, 4.88313], [5.210152, 2.171846, 14.016992], [6.944186, 3.73372, 14.597894], [5.223458, 5.277314, 15.427228], [5.223309, 2.996146, 16.282559], [6.941162, 4.530635, 17.038813], [3.463097, 2.318038, 17.771043], [5.464287, 2.383362, 1.227376], [6.962664, 4.051558, 1.255599], [6.961189, 0.916313, 2.564174], [5.232513, 1.80286, 4.088473], [5.18831, 7.20434, 3.45969], [3.470939, 8.307976, 12.920285], [5.214341, 1.936001, 11.827222], [6.953612, 3.498576, 11.263331], [6.954501, 1.132369, 10.407181], [5.215979, 2.697316, 9.591911], [5.216277, 8.114183, 8.842659], [6.956523, 1.876785, 8.049254], [5.222866, 3.418171, 7.247672], [5.220914, 1.068585, 6.477111], [6.95907, 2.604894, 5.686137], [6.959717, 0.247508, 4.927221], [6.94361, 6.06716, 14.009163], [1.731544, 7.61827, 14.592732], [6.943016, 9.162102, 15.4315], [6.941997, 6.871874, 16.284655], [1.732373, 8.404155, 16.95733], [5.210272, 6.101348, 17.777939], [6.970336, 6.198185, 1.049551], [1.798526, 7.771356, 1.320306], [1.748423, 4.927389, 2.454108], [6.959986, 5.679701, 4.046468], [6.958844, 3.303043, 3.2656], [5.215604, 4.41924, 12.916011], [6.952721, 5.821998, 11.823109], [1.734879, 7.388704, 11.270129], [1.738319, 5.018349, 10.411806], [6.955149, 6.586183, 9.5962], [6.955793, 4.224632, 8.840906], [1.740471, 5.759917, 8.064871], [6.957208, 7.3026, 7.262581], [6.957817, 4.956666, 6.474212], [1.741282, 6.481563, 5.726833], [1.704899, 4.154823, 4.883498]]}, "relaxed_by_dft_angstrom": {"symbols": ["Ni", "Ni", "Ni", "Ni", "Ni", "Ni", "Ni", "Ni", "Ni", "Ni", "Ni", "Ni", "Ni", "Ni", "Ni", "Ni", "Ni", "Ni", "Ni", "Ni", "Ni", "Ni", "Ni", "Ni", "Ni", "Ni", "Ni", "Ni", "Ni", "Ni", "Ni", "Ni", "Ni", "Ni", "Ni", "Ni", "Ni", "Ni", "Ni", "Ni", "Ni", "Ni", "Ni", "Ni", "Ni", "Ni", "Ni", "Ni", "Ni", "Ni", "Ni", "Be", "Ni", "Ni", "Ni", "Ni", "Ni", "Ni", "Ni", "Ni", "Ni", "Ni", "Ni", "Ni", "Ni", "Ni", "Ni", "Ni", "Ni", "Ni", "Ni", "Ni", "Ni", "Ni", "Ni", "Ni", "Ni", "Ni", "Ni", "Ni", "Ni", "Ni", "Ni", "Ni", "Ni", "Ni", "Ni", "Ni"], "cell": [[6.9568, 0.0, 0.0], [0.0, 7.777939, 0.0], [-0.028987, 1.490772, 17.769768]], "positions": [[1.726547, 2.074432, 14.023137], [3.464752, 3.623859, 14.590068], [1.721225, 5.165673, 15.425852], [1.712903, 2.880943, 16.277848], [3.461789, 4.402879, 16.953543], [6.939248, 2.114463, 17.774854], [1.676594, 2.190932, 0.970837], [3.489906, 3.705444, 1.360593], [3.485772, 1.200324, 2.474796], [1.742453, 1.926283, 4.102297], [1.748796, 7.357658, 3.542499], [6.948281, 8.265229, 12.91988], [1.733844, 1.964803, 11.831269], [3.474243, 3.529089, 11.261918], [3.475253, 1.169874, 10.421174], [1.73691, 2.746574, 9.599593], [1.737809, 8.174388, 8.853433], [3.477815, 1.943176, 8.07694], [1.737389, 3.498218, 7.264664], [1.736892, 1.157961, 6.496445], [3.480224, 2.696843, 5.754317], [3.481251, 0.386433, 4.944371], [3.464024, 5.947641, 14.012051], [5.199771, 7.51089, 14.571924], [3.46354, 9.069451, 15.428548], [3.462619, 6.763352, 16.235227], [5.200518, 8.293633, 16.937418], [1.708564, 5.978532, 17.772055], [3.489822, 6.014483, 0.857454], [5.217826, 7.585388, 1.367004], [5.261497, 5.069792, 2.433631], [3.482155, 5.807557, 4.109071], [3.481595, 3.472965, 3.528049], [1.728659, 4.37351, 12.920071], [3.474545, 5.851179, 11.825989], [5.214192, 7.4199, 11.263413], [5.213487, 5.056753, 10.419916], [3.47644, 6.63615, 9.601849], [3.47708, 4.282916, 8.848501], [5.215093, 5.828335, 8.080923], [3.478798, 7.386015, 7.277094], [3.479644, 5.037499, 6.484076], [5.219236, 6.5749, 5.760871], [5.245153, 4.26725, 4.901343], [5.201979, 2.074064, 14.022609], [6.943249, 3.627147, 14.585676], [5.20565, 5.165682, 15.425693], [5.211798, 2.880528, 16.276064], [6.939772, 4.410501, 16.997856], [3.461489, 2.112629, 17.781291], [5.303283, 2.193486, 0.980006], [6.968019, 3.826468, 1.259489], [6.964661, 1.090275, 2.527358], [5.222678, 1.926428, 4.101312], [5.215004, 7.357456, 3.542224], [3.469831, 8.266591, 12.918591], [5.214919, 1.964792, 11.83096], [6.952676, 3.529888, 11.259317], [6.953771, 1.171374, 10.415544], [5.215945, 2.746611, 9.599484], [5.216363, 8.174444, 8.853393], [6.956272, 1.94725, 8.065961], [5.220202, 3.498272, 7.264667], [5.222129, 1.158215, 6.49614], [6.958701, 2.703218, 5.713517], [6.959388, 0.386785, 4.944857], [6.942552, 5.954505, 14.016216], [1.730075, 7.510973, 14.571758], [6.942065, 9.055975, 15.416781], [6.941155, 6.752582, 16.25437], [1.723906, 8.29374, 16.937293], [5.214137, 5.978042, 17.771638], [6.967779, 6.042379, 0.849223], [1.761332, 7.584208, 1.3668], [1.711292, 5.06804, 2.434386], [6.960729, 5.801398, 4.103461], [6.9617, 3.467962, 3.363139], [5.211139, 4.37357, 12.92005], [6.952859, 5.851284, 11.828352], [1.734414, 7.419868, 11.26347], [1.737204, 5.056774, 10.419927], [6.954794, 6.6349, 9.603485], [6.95551, 4.284576, 8.852092], [1.740483, 5.828305, 8.080942], [6.957045, 7.383369, 7.279011], [6.957794, 5.040031, 6.497746], [1.740878, 6.574871, 5.761115], [1.717452, 4.267299, 4.901811]]}}, {"cell": "Σ5(210) tilt boundary with one Be", "site": "in place of one Ni, 0.1 Å from site 1, with like sites only 2.18 Å apart, 10 neighbours at 2.12–2.76 Å and the next at 3.21", "energy_from_the_grain_eV": -0.291, "dft_version": "0.2.0", "k_mesh": [5, 4, 2], "energy_eV": -508624.3220433072, "stress_GPa": [[2.7574, -0.0025, -0.1374], [-0.0025, 3.8621, -0.4253], [-0.1374, -0.4253, 0.8477]], "total_site_moment_bohr_magnetons": 70.43, "start_made_by": "relaxation in the learned potential PET-OMat", "start_angstrom": {"symbols": ["Ni", "Ni", "Ni", "Ni", "Ni", "Ni", "Ni", "Ni", "Ni", "Ni", "Ni", "Ni", "Ni", "Ni", "Ni", "Ni", "Ni", "Ni", "Ni", "Ni", "Ni", "Ni", "Ni", "Ni", "Ni", "Ni", "Ni", "Ni", "Ni", "Ni", "Ni", "Ni", "Ni", "Ni", "Ni", "Ni", "Ni", "Ni", "Ni", "Ni", "Ni", "Ni", "Ni", "Ni", "Ni", "Ni", "Ni", "Ni", "Ni", "Ni", "Ni", "Ni", "Ni", "Ni", "Ni", "Ni", "Ni", "Ni", "Ni", "Ni", "Ni", "Ni", "Ni", "Ni", "Ni", "Ni", "Ni", "Ni", "Ni", "Ni", "Ni", "Ni", "Ni", "Ni", "Ni", "Ni", "Ni", "Ni", "Be", "Ni", "Ni", "Ni", "Ni", "Ni", "Ni", "Ni", "Ni", "Ni"], "cell": [[6.9568, 0.0, 0.0], [0.0, 7.777939, 0.0], [-0.028987, 1.490772, 17.769768]], "positions": [[1.731252, 2.05946, 13.993156], [3.465761, 3.614433, 14.530088], [1.700474, 5.148833, 15.354159], [1.726229, 2.839697, 16.218698], [3.463964, 4.370682, 16.896116], [6.941012, 2.055241, 17.741009], [1.75434, 2.093963, 0.836974], [3.490637, 3.660296, 1.35836], [3.485748, 1.228319, 2.473642], [1.742176, 1.978402, 4.144196], [1.740255, 7.43187, 3.553409], [6.948536, 8.308092, 12.927185], [1.737915, 1.943654, 11.818431], [3.473778, 3.519629, 11.270659], [3.474936, 1.146562, 10.442894], [1.737614, 2.752294, 9.620274], [1.732639, 8.172708, 8.900238], [3.477205, 1.954981, 8.10868], [1.740153, 3.527343, 7.302782], [1.740143, 1.189111, 6.538985], [3.479226, 2.739203, 5.782741], [3.479845, 0.436453, 4.96983], [3.465084, 5.942683, 13.991872], [5.213064, 7.494411, 14.523827], [3.465063, 9.03065, 15.390584], [3.464453, 6.721224, 16.212598], [5.207447, 8.248357, 16.905533], [1.718344, 5.937089, 17.723328], [3.490204, 5.981099, 0.827837], [5.232373, 7.538842, 1.3667], [5.228256, 5.123017, 2.465218], [3.481162, 5.868242, 4.137022], [3.480003, 3.541076, 3.545729], [1.708576, 4.402207, 12.880089], [3.474312, 5.8368, 11.818897], [5.274109, 7.356957, 11.352165], [5.235431, 5.058333, 10.451702], [3.475653, 6.638721, 9.634483], [3.476492, 4.294, 8.870915], [5.220043, 5.85117, 8.114683], [3.477759, 7.411259, 7.314949], [3.478561, 5.083243, 6.529717], [5.217753, 6.628348, 5.786362], [5.218283, 4.328326, 4.962157], [5.199299, 2.059476, 13.992812], [6.944782, 3.619951, 14.519246], [5.229621, 5.148778, 15.35323], [5.20224, 2.839619, 16.218508], [6.941824, 4.363199, 16.907238], [3.462965, 2.052894, 17.740546], [5.226434, 2.093629, 0.837462], [6.968995, 3.65343, 1.364942], [6.964412, 1.231887, 2.47495], [5.219802, 1.978573, 4.144102], [5.219892, 7.432365, 3.553583], [3.470372, 8.256336, 12.90804], [5.209804, 1.943093, 11.818297], [6.952397, 3.523485, 11.285888], [6.953595, 1.154438, 10.436897], [5.21412, 2.752316, 9.620367], [5.220068, 8.172714, 8.900053], [6.955451, 1.957655, 8.10812], [5.215801, 3.527475, 7.302866], [5.216823, 1.188949, 6.53895], [6.957377, 2.74031, 5.786479], [6.958396, 0.437149, 4.972056], [6.944942, 5.954656, 13.81822], [1.719758, 7.494947, 14.524267], [6.943222, 9.040369, 15.391353], [6.942787, 6.713923, 16.167498], [1.720182, 8.248361, 16.905666], [5.207317, 5.937172, 17.723398], [6.969206, 5.975606, 0.81057], [1.748899, 7.539582, 1.366526], [1.743672, 5.122726, 2.465573], [6.959297, 5.868445, 4.141312], [6.958621, 3.542354, 3.551446], [5.230963, 4.399901, 12.87997], [6.952193, 5.754117, 11.720908], [1.673864, 7.356877, 11.353246], [1.714357, 5.058366, 10.45215], [6.954185, 6.622686, 9.672803], [6.954812, 4.293218, 8.883201], [1.733922, 5.850937, 8.114877], [6.956274, 7.411775, 7.313752], [6.956883, 5.082624, 6.532993], [1.740393, 6.62835, 5.786377], [1.741749, 4.328359, 4.962267]]}, "relaxed_by_dft_angstrom": {"symbols": ["Ni", "Ni", "Ni", "Ni", "Ni", "Ni", "Ni", "Ni", "Ni", "Ni", "Ni", "Ni", "Ni", "Ni", "Ni", "Ni", "Ni", "Ni", "Ni", "Ni", "Ni", "Ni", "Ni", "Ni", "Ni", "Ni", "Ni", "Ni", "Ni", "Ni", "Ni", "Ni", "Ni", "Ni", "Ni", "Ni", "Ni", "Ni", "Ni", "Ni", "Ni", "Ni", "Ni", "Ni", "Ni", "Ni", "Ni", "Ni", "Ni", "Ni", "Ni", "Ni", "Ni", "Ni", "Ni", "Ni", "Ni", "Ni", "Ni", "Ni", "Ni", "Ni", "Ni", "Ni", "Ni", "Ni", "Ni", "Ni", "Ni", "Ni", "Ni", "Ni", "Ni", "Ni", "Ni", "Ni", "Ni", "Ni", "Be", "Ni", "Ni", "Ni", "Ni", "Ni", "Ni", "Ni", "Ni", "Ni"], "cell": [[6.9568, 0.0, 0.0], [0.0, 7.777939, 0.0], [-0.028987, 1.490772, 17.769768]], "positions": [[1.725005, 2.048958, 13.997728], [3.465818, 3.603726, 14.51841], [1.70906, 5.143896, 15.358211], [1.724596, 2.837111, 16.219137], [3.463391, 4.366025, 16.893056], [6.940732, 2.052081, 17.74084], [1.752263, 2.089417, 0.836326], [3.490531, 3.651927, 1.359542], [3.486129, 1.229207, 2.472335], [1.743295, 1.981966, 4.140692], [1.740214, 7.433864, 3.553639], [6.948677, 8.283363, 12.921382], [1.733645, 1.958737, 11.823214], [3.473782, 3.524886, 11.272759], [3.474972, 1.160268, 10.447844], [1.736756, 2.752259, 9.620303], [1.734275, 8.176384, 8.89409], [3.477061, 1.957035, 8.109007], [1.740852, 3.528493, 7.303939], [1.739522, 1.188783, 6.536088], [3.479241, 2.737607, 5.783054], [3.4802, 0.437969, 4.967958], [3.465363, 5.944291, 13.988579], [5.20945, 7.485955, 14.522418], [3.464786, 9.030266, 15.390918], [3.463886, 6.719275, 16.214597], [5.205902, 8.246883, 16.904199], [1.720481, 5.935039, 17.726545], [3.490246, 5.976262, 0.830712], [5.231227, 7.535008, 1.36627], [5.22779, 5.121336, 2.46616], [3.48132, 5.872282, 4.136748], [3.480827, 3.544579, 3.547693], [1.701361, 4.401607, 12.883286], [3.47413, 5.833057, 11.81705], [5.245963, 7.376701, 11.332898], [5.233909, 5.061914, 10.45416], [3.476029, 6.641988, 9.629956], [3.476438, 4.293436, 8.872649], [5.217844, 5.852735, 8.113226], [3.477952, 7.412554, 7.312986], [3.478651, 5.082617, 6.528338], [5.218008, 6.627468, 5.785407], [5.219018, 4.32875, 4.962672], [5.205758, 2.048764, 13.997761], [6.944387, 3.608232, 14.527683], [5.220657, 5.143854, 15.35786], [5.202991, 2.83715, 16.219022], [6.94174, 4.365026, 16.905071], [3.462331, 2.049878, 17.740484], [5.228084, 2.089429, 0.836214], [6.968926, 3.650095, 1.365007], [6.964372, 1.230448, 2.474306], [5.219322, 1.981926, 4.140734], [5.22139, 7.433791, 3.553547], [3.470087, 8.273067, 12.917056], [5.214748, 1.958601, 11.823149], [6.952234, 3.523904, 11.268745], [6.953317, 1.150558, 10.437991], [5.215078, 2.752284, 9.620256], [5.218543, 8.176512, 8.893899], [6.955539, 1.960052, 8.106439], [5.21517, 3.528457, 7.303908], [5.217702, 1.188823, 6.536098], [6.957703, 2.740134, 5.785686], [6.958553, 0.43857, 4.970438], [6.944655, 5.932686, 13.852864], [1.722977, 7.486135, 14.522767], [6.943166, 9.025447, 15.389672], [6.942447, 6.713696, 16.174324], [1.720943, 8.246991, 16.90435], [5.20432, 5.934987, 17.726461], [6.968694, 5.971755, 0.81334], [1.749851, 7.53502, 1.366384], [1.744415, 5.121477, 2.466215], [6.959716, 5.871256, 4.140679], [6.959139, 3.543839, 3.551744], [5.238102, 4.399508, 12.883019], [6.952605, 5.787562, 11.733516], [1.701715, 7.377222, 11.333205], [1.715773, 5.062067, 10.454162], [6.954009, 6.630431, 9.66928], [6.95488, 4.300477, 8.884507], [1.736334, 5.852793, 8.113277], [6.956359, 7.412418, 7.311765], [6.957032, 5.080875, 6.533924], [1.740521, 6.627445, 5.785431], [1.741345, 4.328745, 4.962617]]}}, {"cell": "clean Σ9(221) tilt boundary", "dft_version": "0.2.0", "k_mesh": [5, 5, 2], "energy_eV": -561138.5082560682, "stress_GPa": [[1.4584, -0.0, 0.0], [-0.0, -0.1694, -0.0], [0.0, -0.0, -0.5328]], "total_site_moment_bohr_magnetons": 76.3, "start_made_by": "relaxation in the learned potential PET-OMat", "start_angstrom": {"symbols": ["Ni", "Ni", "Ni", "Ni", "Ni", "Ni", "Ni", "Ni", "Ni", "Ni", "Ni", "Ni", "Ni", "Ni", "Ni", "Ni", "Ni", "Ni", "Ni", "Ni", "Ni", "Ni", "Ni", "Ni", "Ni", "Ni", "Ni", "Ni", "Ni", "Ni", "Ni", "Ni", "Ni", "Ni", "Ni", "Ni", "Ni", "Ni", "Ni", "Ni", "Ni", "Ni", "Ni", "Ni", "Ni", "Ni", "Ni", "Ni", "Ni", "Ni", "Ni", "Ni", "Ni", "Ni", "Ni", "Ni", "Ni", "Ni", "Ni", "Ni", "Ni", "Ni", "Ni", "Ni", "Ni", "Ni", "Ni", "Ni", "Ni", "Ni", "Ni", "Ni", "Ni", "Ni", "Ni", "Ni", "Ni", "Ni", "Ni", "Ni", "Ni", "Ni", "Ni", "Ni", "Ni", "Ni", "Ni", "Ni", "Ni", "Ni", "Ni", "Ni", "Ni", "Ni", "Ni", "Ni"], "cell": [[7.378801, -0.0, -0.0], [0.0, 7.378801, -0.0], [0.0, 0.0, 19.057389]], "positions": [[3.07473, 4.954453, 14.376013], [4.304531, 1.265053, 15.427289], [3.07473, 3.251976, 15.909833], [4.304531, 5.379614, 16.408877], [3.07473, 7.372618, 17.054974], [4.304531, 2.057032, 17.678856], [3.07473, 4.133414, 18.191449], [4.304531, 6.157367, 18.790021], [0.61513, 0.814702, 0.331964], [1.84493, 2.904012, 0.885254], [0.61513, 4.940148, 1.484586], [1.84493, 6.964101, 2.083158], [0.61513, 1.661682, 2.595752], [1.84493, 3.724896, 3.219634], [0.61513, 5.717901, 3.86573], [1.84493, 0.466738, 4.364774], [1.84493, 6.941376, 13.893469], [3.07473, 1.690213, 13.394425], [1.84493, 3.683218, 12.748328], [3.07473, 5.746432, 12.124446], [1.84493, 0.444014, 11.611853], [3.07473, 2.467966, 11.013281], [1.84493, 4.504102, 10.413949], [3.07473, 6.593412, 9.860659], [1.84493, 1.250748, 9.261327], [3.07473, 3.2747, 8.662755], [1.84493, 5.351082, 8.150161], [3.07473, 0.035496, 7.526279], [1.84493, 2.0285, 6.880183], [3.07473, 4.156139, 6.381139], [1.84493, 6.143061, 5.898594], [3.07473, 2.453661, 4.847318], [5.534331, 4.954453, 14.376013], [6.764131, 1.265053, 15.427289], [5.534331, 3.251976, 15.909833], [6.764131, 5.379614, 16.408877], [5.534331, 7.372618, 17.054974], [6.764131, 2.057032, 17.678856], [5.534331, 4.133414, 18.191449], [6.764131, 6.157367, 18.790021], [3.07473, 0.814702, 0.331964], [4.304531, 2.904012, 0.885254], [3.07473, 4.940148, 1.484586], [4.304531, 6.964101, 2.083158], [3.07473, 1.661682, 2.595752], [4.304531, 3.724896, 3.219634], [3.07473, 5.717901, 3.86573], [4.304531, 0.466738, 4.364774], [4.304531, 6.941376, 13.893469], [5.534331, 1.690213, 13.394425], [4.304531, 3.683218, 12.748328], [5.534331, 5.746432, 12.124446], [4.304531, 0.444014, 11.611853], [5.534331, 2.467966, 11.013281], [4.304531, 4.504102, 10.413949], [5.534331, 6.593412, 9.860659], [4.304531, 1.250748, 9.261327], [5.534331, 3.2747, 8.662755], [4.304531, 5.351082, 8.150161], [5.534331, 0.035496, 7.526279], [4.304531, 2.0285, 6.880183], [5.534331, 4.156139, 6.381139], [4.304531, 6.143061, 5.898594], [5.534331, 2.453661, 4.847318], [0.61513, 4.954453, 14.376013], [1.84493, 1.265053, 15.427289], [0.61513, 3.251976, 15.909833], [1.84493, 5.379614, 16.408877], [0.61513, 7.372618, 17.054974], [1.84493, 2.057032, 17.678856], [0.61513, 4.133414, 18.191449], [1.84493, 6.157367, 18.790021], [5.534331, 0.814702, 0.331964], [6.764131, 2.904012, 0.885254], [5.534331, 4.940148, 1.484586], [6.764131, 6.964101, 2.083158], [5.534331, 1.661682, 2.595752], [6.764131, 3.724896, 3.219634], [5.534331, 5.717901, 3.86573], [6.764131, 0.466738, 4.364774], [6.764131, 6.941376, 13.893469], [0.61513, 1.690213, 13.394425], [6.764131, 3.683218, 12.748328], [0.61513, 5.746432, 12.124446], [6.764131, 0.444014, 11.611853], [0.61513, 2.467966, 11.013281], [6.764131, 4.504102, 10.413949], [0.61513, 6.593412, 9.860659], [6.764131, 1.250748, 9.261327], [0.61513, 3.2747, 8.662755], [6.764131, 5.351082, 8.150161], [0.61513, 0.035496, 7.526279], [6.764131, 2.0285, 6.880183], [0.61513, 4.156139, 6.381139], [6.764131, 6.143061, 5.898594], [0.61513, 2.453661, 4.847318]]}, "relaxed_by_dft_angstrom": {"symbols": ["Ni", "Ni", "Ni", "Ni", "Ni", "Ni", "Ni", "Ni", "Ni", "Ni", "Ni", "Ni", "Ni", "Ni", "Ni", "Ni", "Ni", "Ni", "Ni", "Ni", "Ni", "Ni", "Ni", "Ni", "Ni", "Ni", "Ni", "Ni", "Ni", "Ni", "Ni", "Ni", "Ni", "Ni", "Ni", "Ni", "Ni", "Ni", "Ni", "Ni", "Ni", "Ni", "Ni", "Ni", "Ni", "Ni", "Ni", "Ni", "Ni", "Ni", "Ni", "Ni", "Ni", "Ni", "Ni", "Ni", "Ni", "Ni", "Ni", "Ni", "Ni", "Ni", "Ni", "Ni", "Ni", "Ni", "Ni", "Ni", "Ni", "Ni", "Ni", "Ni", "Ni", "Ni", "Ni", "Ni", "Ni", "Ni", "Ni", "Ni", "Ni", "Ni", "Ni", "Ni", "Ni", "Ni", "Ni", "Ni", "Ni", "Ni", "Ni", "Ni", "Ni", "Ni", "Ni", "Ni"], "cell": [[7.378801, 0.0, 0.0], [0.0, 7.378801, 0.0], [0.0, 0.0, 19.057389]], "positions": [[3.07473, 4.957067, 14.374823], [4.304531, 1.267666, 15.428479], [3.07473, 3.258985, 15.918489], [4.304531, 5.375549, 16.419784], [3.07473, 7.376169, 17.06123], [4.304531, 2.056796, 17.678115], [3.07473, 4.130511, 18.196071], [4.304531, 6.160526, 18.795124], [0.61513, 0.817953, 0.330651], [1.84493, 2.90076, 0.886568], [0.61513, 4.936989, 1.479484], [1.84493, 6.967003, 2.078536], [0.61513, 1.661918, 2.596492], [1.84493, 3.721346, 3.213377], [0.61513, 5.721965, 3.854824], [1.84493, 0.459728, 4.356119], [1.84493, 6.948386, 13.884813], [3.07473, 1.686149, 13.383518], [1.84493, 3.686769, 12.742072], [3.07473, 5.746197, 12.125187], [1.84493, 0.441111, 11.607231], [3.07473, 2.471125, 11.008178], [1.84493, 4.507354, 10.415262], [3.07473, 6.590161, 9.859345], [1.84493, 1.247589, 9.266429], [3.07473, 3.277603, 8.667377], [1.84493, 5.351318, 8.149421], [3.07473, 0.031945, 7.532536], [1.84493, 2.032565, 6.891089], [3.07473, 4.149129, 6.389794], [1.84493, 6.140448, 5.899784], [3.07473, 2.451047, 4.846129], [5.534331, 4.957067, 14.374823], [6.764131, 1.267666, 15.428479], [5.534331, 3.258985, 15.918489], [6.764131, 5.375549, 16.419784], [5.534331, 7.376169, 17.06123], [6.764131, 2.056796, 17.678115], [5.534331, 4.130511, 18.196071], [6.764131, 6.160526, 18.795124], [3.07473, 0.817953, 0.330651], [4.304531, 2.90076, 0.886568], [3.07473, 4.936989, 1.479484], [4.304531, 6.967003, 2.078536], [3.07473, 1.661918, 2.596492], [4.304531, 3.721346, 3.213377], [3.07473, 5.721965, 3.854824], [4.304531, 0.459728, 4.356119], [4.304531, 6.948386, 13.884813], [5.534331, 1.686149, 13.383518], [4.304531, 3.686769, 12.742072], [5.534331, 5.746197, 12.125187], [4.304531, 0.441111, 11.607231], [5.534331, 2.471125, 11.008178], [4.304531, 4.507354, 10.415262], [5.534331, 6.590161, 9.859345], [4.304531, 1.247589, 9.266429], [5.534331, 3.277603, 8.667377], [4.304531, 5.351318, 8.149421], [5.534331, 0.031945, 7.532536], [4.304531, 2.032565, 6.891089], [5.534331, 4.149129, 6.389794], [4.304531, 6.140448, 5.899784], [5.534331, 2.451047, 4.846129], [0.61513, 4.957067, 14.374823], [1.84493, 1.267666, 15.428479], [0.61513, 3.258985, 15.918489], [1.84493, 5.375549, 16.419784], [0.61513, 7.376169, 17.06123], [1.84493, 2.056796, 17.678115], [0.61513, 4.130511, 18.196071], [1.84493, 6.160526, 18.795124], [5.534331, 0.817953, 0.330651], [6.764131, 2.90076, 0.886568], [5.534331, 4.936989, 1.479484], [6.764131, 6.967003, 2.078536], [5.534331, 1.661918, 2.596492], [6.764131, 3.721346, 3.213377], [5.534331, 5.721965, 3.854824], [6.764131, 0.459728, 4.356119], [6.764131, 6.948386, 13.884813], [0.61513, 1.686149, 13.383518], [6.764131, 3.686769, 12.742072], [0.61513, 5.746197, 12.125187], [6.764131, 0.441111, 11.607231], [0.61513, 2.471125, 11.008178], [6.764131, 4.507354, 10.415262], [0.61513, 6.590161, 9.859345], [6.764131, 1.247589, 9.266429], [0.61513, 3.277603, 8.667377], [6.764131, 5.351318, 8.149421], [0.61513, 0.031945, 7.532536], [6.764131, 2.032565, 6.891089], [0.61513, 4.149129, 6.389794], [6.764131, 6.140448, 5.899784], [0.61513, 2.451047, 4.846129]]}}, {"cell": "Σ9(221) tilt boundary with one Be", "site": "interstitial, with like sites only 2.46 Å apart, 8 neighbours at 2.01–2.23 Å and the next at 3.04", "energy_from_the_grain_eV": -0.214, "dft_version": "0.2.0", "k_mesh": [5, 5, 2], "energy_eV": -561232.5449620528, "stress_GPa": [[0.7618, -0.0, -0.0], [-0.0, -1.0311, -0.0455], [-0.0, -0.0455, -2.5624]], "total_site_moment_bohr_magnetons": 75.11, "start_made_by": "relaxation in the learned potential PET-OMat", "start_angstrom": {"symbols": ["Ni", "Ni", "Ni", "Ni", "Ni", "Ni", "Ni", "Ni", "Ni", "Ni", "Ni", "Ni", "Ni", "Ni", "Ni", "Ni", "Ni", "Ni", "Ni", "Ni", "Ni", "Ni", "Ni", "Ni", "Ni", "Ni", "Ni", "Ni", "Ni", "Ni", "Ni", "Ni", "Ni", "Ni", "Ni", "Ni", "Ni", "Ni", "Ni", "Ni", "Ni", "Ni", "Ni", "Ni", "Ni", "Ni", "Ni", "Ni", "Ni", "Ni", "Ni", "Ni", "Ni", "Ni", "Ni", "Ni", "Ni", "Ni", "Ni", "Ni", "Ni", "Ni", "Ni", "Ni", "Ni", "Ni", "Ni", "Ni", "Ni", "Ni", "Ni", "Ni", "Ni", "Ni", "Ni", "Ni", "Ni", "Ni", "Ni", "Ni", "Ni", "Ni", "Ni", "Ni", "Ni", "Ni", "Ni", "Ni", "Ni", "Ni", "Ni", "Ni", "Ni", "Ni", "Ni", "Ni", "Be"], "cell": [[7.378801, 0.0, 0.0], [0.0, 7.378801, 0.0], [0.0, 0.0, 19.057389]], "positions": [[3.087883, 4.979324, 14.390898], [4.319736, 1.28381, 15.428339], [3.087883, 3.267234, 15.904688], [4.318905, 5.38164, 16.416556], [3.087883, 7.381379, 17.040466], [4.319705, 2.066725, 17.659348], [3.087883, 4.133493, 18.177501], [4.317922, 6.158865, 18.768759], [0.625314, 0.823511, 0.303763], [1.855737, 2.908871, 0.85646], [0.623674, 4.93543, 1.464986], [1.861116, 6.952517, 2.00893], [0.617538, 1.686113, 2.550737], [1.84969, 3.719246, 3.187409], [0.625825, 5.705452, 3.854187], [1.802341, 0.433679, 4.187491], [1.857224, 6.966598, 13.902679], [3.087883, 1.707251, 13.400803], [1.855767, 3.705815, 12.768336], [3.087883, 5.756287, 12.166963], [1.855553, 0.461902, 11.637011], [3.087883, 2.495161, 11.044435], [1.855466, 4.524434, 10.445301], [3.087883, 6.583792, 9.944352], [1.850675, 1.27945, 9.322649], [3.087883, 3.307674, 8.707949], [1.849311, 5.355041, 8.17134], [3.087883, -0.001982, 7.730148], [1.856374, 2.104489, 6.956662], [3.087883, 4.193952, 6.397723], [1.851705, 6.190982, 5.90615], [3.087883, 2.509166, 4.82118], [5.54966, 4.987299, 14.381577], [6.777283, 1.279876, 15.427218], [5.548433, 3.271358, 15.897827], [6.777283, 5.383723, 16.419109], [5.548303, 7.381586, 17.046668], [6.777283, 2.06768, 17.659441], [5.548125, 4.137284, 18.176554], [6.777283, 6.164551, 18.784598], [3.087883, 0.82464, 0.292544], [4.320028, 2.908871, 0.85646], [3.087883, 4.928345, 1.459142], [4.314649, 6.952517, 2.00893], [3.087883, 1.678254, 2.54184], [4.326075, 3.719246, 3.187409], [3.087883, 5.713847, 3.848716], [4.373424, 0.433679, 4.187491], [4.318541, 6.966598, 13.902679], [5.549397, 1.708165, 13.394622], [4.319998, 3.705815, 12.768336], [5.547165, 5.769538, 12.138098], [4.320212, 0.461902, 11.637011], [5.551989, 2.497968, 11.034505], [4.320299, 4.524434, 10.445301], [5.545884, 6.611243, 9.871211], [4.32509, 1.27945, 9.322649], [5.557531, 3.309719, 8.697464], [4.326454, 5.355041, 8.17134], [5.546863, 0.066481, 7.552257], [4.319391, 2.104489, 6.956662], [5.551074, 4.168583, 6.382746], [4.32406, 6.190982, 5.90615], [5.538846, 2.434423, 4.849429], [0.626105, 4.987299, 14.381577], [1.856029, 1.28381, 15.428339], [0.627332, 3.271358, 15.897827], [1.85686, 5.38164, 16.416556], [0.627462, 7.381586, 17.046668], [1.85606, 2.066725, 17.659348], [0.62764, 4.137284, 18.176554], [1.857843, 6.158865, 18.768759], [5.550451, 0.823511, 0.303763], [6.777283, 2.915433, 0.855292], [5.552091, 4.93543, 1.464986], [6.777283, 6.968517, 2.065957], [5.558227, 1.686113, 2.550737], [6.777283, 3.714549, 3.213828], [5.54994, 5.705452, 3.854187], [6.777283, 0.4628, 4.324179], [6.777283, 6.970704, 13.886784], [0.626368, 1.708165, 13.394622], [6.777283, 3.711771, 12.762475], [0.6286, 5.769538, 12.138098], [6.777283, 0.461642, 11.616308], [0.623776, 2.497968, 11.034505], [6.777283, 4.53906, 10.436182], [0.629881, 6.611243, 9.871211], [6.777283, 1.273202, 9.286223], [0.618234, 3.309719, 8.697464], [6.777283, 5.37647, 8.152262], [0.628902, 0.066481, 7.552257], [6.777283, 2.065812, 6.909369], [0.624691, 4.168583, 6.382746], [6.777283, 6.175493, 5.905456], [0.636919, 2.434423, 4.849429], [3.087883, 0.65669, 5.825481]]}, "relaxed_by_dft_angstrom": {"symbols": ["Ni", "Ni", "Ni", "Ni", "Ni", "Ni", "Ni", "Ni", "Ni", "Ni", "Ni", "Ni", "Ni", "Ni", "Ni", "Ni", "Ni", "Ni", "Ni", "Ni", "Ni", "Ni", "Ni", "Ni", "Ni", "Ni", "Ni", "Ni", "Ni", "Ni", "Ni", "Ni", "Ni", "Ni", "Ni", "Ni", "Ni", "Ni", "Ni", "Ni", "Ni", "Ni", "Ni", "Ni", "Ni", "Ni", "Ni", "Ni", "Ni", "Ni", "Ni", "Ni", "Ni", "Ni", "Ni", "Ni", "Ni", "Ni", "Ni", "Ni", "Ni", "Ni", "Ni", "Ni", "Ni", "Ni", "Ni", "Ni", "Ni", "Ni", "Ni", "Ni", "Ni", "Ni", "Ni", "Ni", "Ni", "Ni", "Ni", "Ni", "Ni", "Ni", "Ni", "Ni", "Ni", "Ni", "Ni", "Ni", "Ni", "Ni", "Ni", "Ni", "Ni", "Ni", "Ni", "Ni", "Be"], "cell": [[7.378801, 0.0, 0.0], [0.0, 7.378801, 0.0], [0.0, 0.0, 19.057389]], "positions": [[3.087883, 4.976997, 14.38988], [4.319291, 1.284498, 15.427485], [3.087883, 3.266268, 15.906541], [4.319196, 5.381435, 16.4139], [3.087883, 7.38178, 17.039285], [4.318947, 2.065539, 17.661244], [3.087883, 4.135078, 18.177167], [4.318333, 6.160298, 18.76612], [0.625958, 0.823, 0.303764], [1.855833, 2.910328, 0.857906], [0.624165, 4.938782, 1.461264], [1.859551, 6.955761, 2.011186], [0.618094, 1.685152, 2.550962], [1.849739, 3.72451, 3.186135], [0.628169, 5.710432, 3.852062], [1.800309, 0.438254, 4.201514], [1.857273, 6.964997, 13.903962], [3.087883, 1.705501, 13.398278], [1.85597, 3.704925, 12.765975], [3.087883, 5.756909, 12.166679], [1.856076, 0.462035, 11.635759], [3.087883, 2.495315, 11.040819], [1.855588, 4.524894, 10.444638], [3.087883, 6.585075, 9.944338], [1.850964, 1.276345, 9.318042], [3.087883, 3.30534, 8.703989], [1.84983, 5.358256, 8.177309], [3.087883, -0.003556, 7.723738], [1.854617, 2.093772, 6.949537], [3.087883, 4.186039, 6.408137], [1.850969, 6.181905, 5.906949], [3.087883, 2.517045, 4.817673], [5.549029, 4.984052, 14.380667], [6.777283, 1.281735, 15.426251], [5.54808, 3.270192, 15.899378], [6.777283, 5.38425, 16.415492], [5.548156, 7.382647, 17.044794], [6.777283, 2.066645, 17.659812], [5.548168, 4.138369, 18.174682], [6.777283, 6.166151, 18.779821], [3.087883, 0.823283, 0.295444], [4.319932, 2.910328, 0.857906], [3.087883, 4.934638, 1.457966], [4.316214, 6.955761, 2.011186], [3.087883, 1.677939, 2.546146], [4.326027, 3.72451, 3.186135], [3.087883, 5.724408, 3.845787], [4.375457, 0.438254, 4.201514], [4.318493, 6.964997, 13.903962], [5.549259, 1.708467, 13.395164], [4.319795, 3.704925, 12.765975], [5.547728, 5.769603, 12.139942], [4.319689, 0.462035, 11.635759], [5.551127, 2.496011, 11.033804], [4.320178, 4.524894, 10.444638], [5.547162, 6.612348, 9.875175], [4.324801, 1.276345, 9.318042], [5.555926, 3.306198, 8.698166], [4.325935, 5.358256, 8.177309], [5.551674, 0.060457, 7.551229], [4.321148, 2.093772, 6.949537], [5.549872, 4.164665, 6.396071], [4.324796, 6.181905, 5.906949], [5.543221, 2.447672, 4.842142], [0.626737, 4.984052, 14.380667], [1.856474, 1.284498, 15.427485], [0.627685, 3.270192, 15.899378], [1.856569, 5.381435, 16.4139], [0.627609, 7.382647, 17.044794], [1.856818, 2.065539, 17.661244], [0.627597, 4.138369, 18.174682], [1.857432, 6.160298, 18.76612], [5.549807, 0.823, 0.303764], [6.777283, 2.915945, 0.852864], [5.5516, 4.938782, 1.461264], [6.777283, 6.970965, 2.063821], [5.557671, 1.685152, 2.550962], [6.777283, 3.719846, 3.20287], [5.547596, 5.710432, 3.852062], [6.777283, 0.466512, 4.329328], [6.777283, 6.968438, 13.892253], [0.626506, 1.708467, 13.395164], [6.777283, 3.710844, 12.761923], [0.628037, 5.769603, 12.139942], [6.777283, 0.462372, 11.620873], [0.624639, 2.496011, 11.033804], [6.777283, 4.536759, 10.438805], [0.628603, 6.612348, 9.875175], [6.777283, 1.271517, 9.285746], [0.619839, 3.306198, 8.698166], [6.777283, 5.373727, 8.157276], [0.624091, 0.060457, 7.551229], [6.777283, 2.065884, 6.908391], [0.625893, 4.164665, 6.396071], [6.777283, 6.168061, 5.902443], [0.632544, 2.447672, 4.842142], [3.087883, 0.652912, 5.825932]]}}, {"cell": "Σ9(221) tilt boundary with one Be", "site": "in place of one Ni, 0.1 Å from site 1, with like sites only 2.46 Å apart, 10 neighbours at 2.20–2.45 Å and the next at 3.37", "energy_from_the_grain_eV": -0.209, "dft_version": "0.2.0", "k_mesh": [5, 5, 2], "energy_eV": -555387.2778155324, "stress_GPa": [[1.9359, -0.0, -0.0], [-0.0, 0.4389, 0.3009], [-0.0, 0.3009, 0.9101]], "total_site_moment_bohr_magnetons": 74.77, "start_made_by": "relaxation in the learned potential PET-OMat", "start_angstrom": {"symbols": ["Ni", "Ni", "Ni", "Ni", "Ni", "Ni", "Ni", "Ni", "Ni", "Ni", "Ni", "Ni", "Ni", "Ni", "Ni", "Ni", "Ni", "Ni", "Ni", "Ni", "Ni", "Ni", "Ni", "Ni", "Ni", "Ni", "Ni", "Ni", "Ni", "Ni", "Ni", "Ni", "Ni", "Ni", "Ni", "Ni", "Ni", "Ni", "Ni", "Ni", "Ni", "Ni", "Ni", "Ni", "Ni", "Ni", "Ni", "Ni", "Ni", "Ni", "Ni", "Ni", "Ni", "Ni", "Ni", "Ni", "Ni", "Ni", "Ni", "Ni", "Ni", "Ni", "Ni", "Be", "Ni", "Ni", "Ni", "Ni", "Ni", "Ni", "Ni", "Ni", "Ni", "Ni", "Ni", "Ni", "Ni", "Ni", "Ni", "Ni", "Ni", "Ni", "Ni", "Ni", "Ni", "Ni", "Ni", "Ni", "Ni", "Ni", "Ni", "Ni", "Ni", "Ni", "Ni", "Ni"], "cell": [[7.378801, 0.0, 0.0], [0.0, 7.378801, 0.0], [0.0, 0.0, 19.057389]], "positions": [[3.077479, 4.947497, 14.376136], [4.307024, 1.273722, 15.438096], [3.076112, 3.267099, 15.938997], [4.306657, 5.392764, 16.428845], [3.0755, 7.391973, 17.084059], [4.305586, 2.075851, 17.703337], [3.077437, 4.150366, 18.215899], [4.307229, 6.182141, 18.820235], [0.615404, 0.84248, 0.354768], [1.845874, 2.925568, 0.907869], [0.610833, 4.960675, 1.5051], [1.845874, 6.997438, 2.101412], [0.614009, 1.690673, 2.624152], [1.845874, 3.751091, 3.231853], [0.619862, 5.754832, 3.859034], [1.845874, 0.492629, 4.395965], [1.845874, 6.941787, 13.884911], [3.075874, 1.675435, 13.38193], [1.845874, 3.676708, 12.738428], [3.07767, 5.733576, 12.119367], [1.845874, 0.426051, 11.598722], [3.076229, 2.458679, 10.999554], [1.845874, 4.493239, 10.408972], [3.080678, 6.575492, 9.848347], [1.845874, 1.232801, 9.259129], [3.078435, 3.256464, 8.652146], [1.845874, 5.338046, 8.150205], [3.077863, 0.020425, 7.52491], [1.845874, 2.012681, 6.875787], [3.074679, 4.143379, 6.403498], [1.845874, 6.128518, 5.901221], [3.087515, 2.482292, 4.848089], [5.535275, 4.945828, 14.375286], [6.763526, 1.273722, 15.438096], [5.535275, 3.270266, 15.946914], [6.763893, 5.392764, 16.428845], [5.535275, 7.395842, 17.088432], [6.764964, 2.075851, 17.703337], [5.535275, 4.150767, 18.227604], [6.76332, 6.182141, 18.820235], [3.076345, 0.84248, 0.354768], [4.308886, 2.927184, 0.93037], [3.080915, 4.960675, 1.5051], [4.306131, 7.005644, 2.110367], [3.077739, 1.690673, 2.624152], [4.333083, 3.742218, 3.302745], [3.071887, 5.754832, 3.859034], [4.31602, 0.513993, 4.420233], [4.306449, 6.944516, 13.885056], [5.535275, 1.677848, 13.378119], [4.306207, 3.677186, 12.731286], [5.535275, 5.734347, 12.116077], [4.306751, 0.431323, 11.598869], [5.535275, 2.462733, 10.985038], [4.309565, 4.489871, 10.392381], [5.535275, 6.576335, 9.844768], [4.308187, 1.239546, 9.248082], [5.535275, 3.259371, 8.583027], [4.31745, 5.32589, 8.124101], [5.535275, 0.017318, 7.524322], [4.322957, 2.000025, 6.814408], [5.535275, 4.077976, 6.171399], [4.30632, 6.127581, 5.897543], [5.535275, 2.376869, 4.821931], [0.614269, 4.947497, 14.376136], [1.845874, 1.270579, 15.435904], [0.615636, 3.267099, 15.938997], [1.845874, 5.391153, 16.425805], [0.616248, 7.391973, 17.084059], [1.845874, 2.073469, 17.695018], [0.614311, 4.150366, 18.215899], [1.845874, 6.177432, 18.819354], [5.535275, 0.845687, 0.3637], [6.761664, 2.927184, 0.93037], [5.535275, 4.962921, 1.522304], [6.764418, 7.005644, 2.110367], [5.535275, 1.699255, 2.669961], [6.737466, 3.742218, 3.302745], [5.535275, 5.779393, 3.864453], [6.75453, 0.513993, 4.420233], [6.764101, 6.944516, 13.885056], [0.615875, 1.675435, 13.38193], [6.764343, 3.677186, 12.731286], [0.614078, 5.733576, 12.119367], [6.763799, 0.431323, 11.598869], [0.61552, 2.458679, 10.999554], [6.760985, 4.489871, 10.392381], [0.61107, 6.575492, 9.848347], [6.762362, 1.239546, 9.248082], [0.613314, 3.256464, 8.652146], [6.7531, 5.32589, 8.124101], [0.613885, 0.020425, 7.52491], [6.747593, 2.000025, 6.814408], [0.61707, 4.143379, 6.403498], [6.764229, 6.127581, 5.897543], [0.604234, 2.482292, 4.848089]]}, "relaxed_by_dft_angstrom": {"symbols": ["Ni", "Ni", "Ni", "Ni", "Ni", "Ni", "Ni", "Ni", "Ni", "Ni", "Ni", "Ni", "Ni", "Ni", "Ni", "Ni", "Ni", "Ni", "Ni", "Ni", "Ni", "Ni", "Ni", "Ni", "Ni", "Ni", "Ni", "Ni", "Ni", "Ni", "Ni", "Ni", "Ni", "Ni", "Ni", "Ni", "Ni", "Ni", "Ni", "Ni", "Ni", "Ni", "Ni", "Ni", "Ni", "Ni", "Ni", "Ni", "Ni", "Ni", "Ni", "Ni", "Ni", "Ni", "Ni", "Ni", "Ni", "Ni", "Ni", "Ni", "Ni", "Ni", "Ni", "Be", "Ni", "Ni", "Ni", "Ni", "Ni", "Ni", "Ni", "Ni", "Ni", "Ni", "Ni", "Ni", "Ni", "Ni", "Ni", "Ni", "Ni", "Ni", "Ni", "Ni", "Ni", "Ni", "Ni", "Ni", "Ni", "Ni", "Ni", "Ni", "Ni", "Ni", "Ni", "Ni"], "cell": [[7.378801, 0.0, 0.0], [0.0, 7.378801, 0.0], [0.0, 0.0, 19.057389]], "positions": [[3.077064, 4.94733, 14.375659], [4.306676, 1.274508, 15.437323], [3.076151, 3.26843, 15.939596], [4.306268, 5.394534, 16.427773], [3.075334, 7.393817, 17.084999], [4.305472, 2.077976, 17.703908], [3.07715, 4.152166, 18.215647], [4.306792, 6.182983, 18.818005], [0.6139, 0.843411, 0.356255], [1.845874, 2.927806, 0.907407], [0.610783, 4.962309, 1.506504], [1.845874, 6.999411, 2.103704], [0.61459, 1.694191, 2.623249], [1.845874, 3.753807, 3.230118], [0.625303, 5.759301, 3.860517], [1.845874, 0.495873, 4.396945], [1.845874, 6.941897, 13.883836], [3.076045, 1.674141, 13.381104], [1.845874, 3.675679, 12.738448], [3.076399, 5.732013, 12.118177], [1.845874, 0.424964, 11.598365], [3.076462, 2.457248, 10.999252], [1.845874, 4.48976, 10.406166], [3.080437, 6.573671, 9.847348], [1.845874, 1.233693, 9.259402], [3.079265, 3.255382, 8.647664], [1.845874, 5.333758, 8.146514], [3.076336, 0.019497, 7.528069], [1.845874, 2.006874, 6.872594], [3.073604, 4.143307, 6.394953], [1.845874, 6.13326, 5.902152], [3.087089, 2.476727, 4.848029], [5.535275, 4.946056, 14.375728], [6.763873, 1.274508, 15.437323], [5.535275, 3.270649, 15.946639], [6.764282, 5.394534, 16.427773], [5.535275, 7.398586, 17.088385], [6.765077, 2.077976, 17.703908], [5.535275, 4.153135, 18.22606], [6.763758, 6.182983, 18.818005], [3.077849, 0.843411, 0.356255], [4.309923, 2.930131, 0.930251], [3.080966, 4.962309, 1.506504], [4.307573, 7.002482, 2.110624], [3.077158, 1.694191, 2.623249], [4.328672, 3.744591, 3.300301], [3.066446, 5.759301, 3.860517], [4.313117, 0.510684, 4.415855], [4.306001, 6.943289, 13.884346], [5.535275, 1.675606, 13.376698], [4.306015, 3.676249, 12.732643], [5.535275, 5.733481, 12.116294], [4.306921, 0.429558, 11.598814], [5.535275, 2.461438, 10.985743], [4.310294, 4.487576, 10.39418], [5.535275, 6.57284, 9.844672], [4.308676, 1.237931, 9.247776], [5.535275, 3.257306, 8.588418], [4.311567, 5.324499, 8.126259], [5.535275, 0.015042, 7.525394], [4.322836, 1.995683, 6.815717], [5.535275, 4.097368, 6.200628], [4.306441, 6.1303, 5.896762], [5.535275, 2.380109, 4.829564], [0.614684, 4.94733, 14.375659], [1.845874, 1.27215, 15.43647], [0.615598, 3.26843, 15.939596], [1.845874, 5.392698, 16.424808], [0.616415, 7.393817, 17.084999], [1.845874, 2.074816, 17.696698], [0.614599, 4.152166, 18.215647], [1.845874, 6.17797, 18.822597], [5.535275, 0.84582, 0.361498], [6.760627, 2.930131, 0.930251], [5.535275, 4.963391, 1.518763], [6.762976, 7.002482, 2.110624], [5.535275, 1.696799, 2.666442], [6.741877, 3.744591, 3.300301], [5.535275, 5.769657, 3.865504], [6.757433, 0.510684, 4.415855], [6.764548, 6.943289, 13.884346], [0.615703, 1.674141, 13.381104], [6.764535, 3.676249, 12.732643], [0.61535, 5.732013, 12.118177], [6.763629, 0.429558, 11.598814], [0.615287, 2.457248, 10.999252], [6.760256, 4.487576, 10.39418], [0.611312, 6.573671, 9.847348], [6.761873, 1.237931, 9.247776], [0.612483, 3.255382, 8.647664], [6.758983, 5.324499, 8.126259], [0.615413, 0.019497, 7.528069], [6.747714, 1.995683, 6.815717], [0.618145, 4.143307, 6.394953], [6.764108, 6.1303, 5.896762], [0.60466, 2.476727, 4.848029]]}}, {"cell": "Σ9(221) tilt boundary with one Be", "site": "in place of one Ni, 0.2 Å from site 2, with like sites only 2.46 Å apart, 10 neighbours at 2.26–2.47 Å and the next at 3.18", "energy_from_the_grain_eV": 0.008, "dft_version": "0.2.0", "k_mesh": [5, 5, 2], "energy_eV": -555387.0804240254, "stress_GPa": [[1.9347, -0.0, -0.0], [-0.0, 0.4685, -0.3662], [-0.0, -0.3662, 0.0736]], "total_site_moment_bohr_magnetons": 74.74, "start_made_by": "relaxation in the learned potential PET-OMat", "start_angstrom": {"symbols": ["Ni", "Ni", "Ni", "Ni", "Ni", "Ni", "Ni", "Ni", "Ni", "Ni", "Ni", "Ni", "Ni", "Ni", "Ni", "Ni", "Ni", "Ni", "Ni", "Ni", "Ni", "Ni", "Ni", "Ni", "Ni", "Ni", "Ni", "Ni", "Ni", "Ni", "Ni", "Ni", "Ni", "Ni", "Ni", "Ni", "Ni", "Ni", "Ni", "Ni", "Ni", "Ni", "Ni", "Ni", "Ni", "Ni", "Ni", "Ni", "Ni", "Ni", "Ni", "Ni", "Ni", "Ni", "Ni", "Ni", "Ni", "Ni", "Ni", "Ni", "Ni", "Ni", "Ni", "Ni", "Ni", "Ni", "Be", "Ni", "Ni", "Ni", "Ni", "Ni", "Ni", "Ni", "Ni", "Ni", "Ni", "Ni", "Ni", "Ni", "Ni", "Ni", "Ni", "Ni", "Ni", "Ni", "Ni", "Ni", "Ni", "Ni", "Ni", "Ni", "Ni", "Ni", "Ni", "Ni"], "cell": [[7.378801, 0.0, 0.0], [0.0, 7.378801, 0.0], [0.0, 0.0, 19.057389]], "positions": [[3.078019, 4.926644, 14.367229], [4.305475, 1.349286, 15.410788], [3.039463, 3.30746, 15.95552], [4.305475, 5.418386, 16.401823], [3.068978, 7.43118, 17.023979], [4.305475, 2.092558, 17.672663], [3.076591, 4.170198, 18.201106], [4.305475, 6.207217, 18.768782], [0.616074, 0.850123, 0.319572], [1.843712, 2.934992, 0.883744], [0.616074, 4.978083, 1.478842], [1.845933, 7.003235, 2.071489], [0.616074, 1.689433, 2.594286], [1.846595, 3.751387, 3.209072], [0.616074, 5.754062, 3.842078], [1.845637, 0.4786, 4.369018], [1.831669, 6.911125, 13.977045], [3.07096, 1.634778, 13.370288], [1.849756, 3.644201, 12.744402], [3.074735, 5.726104, 12.149039], [1.845805, 0.395036, 11.624941], [3.07572, 2.434032, 11.007678], [1.844311, 4.483931, 10.435827], [3.075653, 6.563065, 9.871063], [1.84569, 1.21619, 9.269904], [3.074856, 3.253138, 8.677599], [1.845465, 5.332721, 8.163323], [3.075889, 0.008183, 7.534091], [1.845294, 2.009142, 6.886173], [3.075002, 4.13736, 6.41295], [1.845228, 6.124173, 5.896038], [3.07577, 2.475542, 4.842215], [5.53293, 4.926644, 14.367229], [6.799215, 1.384004, 15.412399], [5.571486, 3.30746, 15.95552], [6.770399, 5.397049, 16.410518], [5.541972, 7.43118, 17.023979], [6.780423, 2.101866, 17.674096], [5.534358, 4.170198, 18.201106], [6.766397, 6.203484, 18.774947], [3.076738, 0.851198, 0.323334], [4.305475, 2.931156, 0.886336], [3.075462, 4.975159, 1.46801], [4.305475, 7.002857, 2.069275], [3.075225, 1.689318, 2.596925], [4.305475, 3.752196, 3.208175], [3.075867, 5.756233, 3.839359], [4.305475, 0.478369, 4.368615], [4.305475, 6.932273, 13.939463], [5.539989, 1.634778, 13.370288], [4.305475, 3.644306, 12.746147], [5.536215, 5.726104, 12.149039], [4.305475, 0.403844, 11.615894], [5.535229, 2.434032, 11.007678], [4.305475, 4.482763, 10.430472], [5.535296, 6.563065, 9.871063], [4.305475, 1.21828, 9.266566], [5.536093, 3.253138, 8.677599], [4.305475, 5.332759, 8.159851], [5.535061, 0.008183, 7.534091], [4.305475, 2.011189, 6.886037], [5.535947, 4.13736, 6.41295], [4.305475, 6.123166, 5.894057], [5.535179, 2.475542, 4.842215], [0.616074, 4.805024, 14.441916], [1.811734, 1.384004, 15.412399], [0.616074, 3.288037, 16.08596], [1.84055, 5.397049, 16.410518], [0.616074, 7.419144, 17.023098], [1.830527, 2.101866, 17.674096], [0.616074, 4.168507, 18.182177], [1.844552, 6.203484, 18.774947], [5.534211, 0.851198, 0.323334], [6.767237, 2.934992, 0.883744], [5.535487, 4.975159, 1.46801], [6.765017, 7.003235, 2.071489], [5.535724, 1.689318, 2.596925], [6.764354, 3.751387, 3.209072], [5.535082, 5.756233, 3.839359], [6.765313, 0.4786, 4.369018], [6.77928, 6.911125, 13.977045], [0.616074, 1.632228, 13.348074], [6.761193, 3.644201, 12.744402], [0.616074, 5.712105, 12.185453], [6.765144, 0.395036, 11.624941], [0.616074, 2.434649, 11.006711], [6.766639, 4.483931, 10.435827], [0.616074, 6.558868, 9.884234], [6.76526, 1.21619, 9.269904], [0.616074, 3.25261, 8.677993], [6.765485, 5.332721, 8.163323], [0.616074, 0.00579, 7.540763], [6.765656, 2.009142, 6.886173], [0.616074, 4.136957, 6.413668], [6.765722, 6.124173, 5.896038], [0.616074, 2.475855, 4.841368]]}, "relaxed_by_dft_angstrom": {"symbols": ["Ni", "Ni", "Ni", "Ni", "Ni", "Ni", "Ni", "Ni", "Ni", "Ni", "Ni", "Ni", "Ni", "Ni", "Ni", "Ni", "Ni", "Ni", "Ni", "Ni", "Ni", "Ni", "Ni", "Ni", "Ni", "Ni", "Ni", "Ni", "Ni", "Ni", "Ni", "Ni", "Ni", "Ni", "Ni", "Ni", "Ni", "Ni", "Ni", "Ni", "Ni", "Ni", "Ni", "Ni", "Ni", "Ni", "Ni", "Ni", "Ni", "Ni", "Ni", "Ni", "Ni", "Ni", "Ni", "Ni", "Ni", "Ni", "Ni", "Ni", "Ni", "Ni", "Ni", "Ni", "Ni", "Ni", "Be", "Ni", "Ni", "Ni", "Ni", "Ni", "Ni", "Ni", "Ni", "Ni", "Ni", "Ni", "Ni", "Ni", "Ni", "Ni", "Ni", "Ni", "Ni", "Ni", "Ni", "Ni", "Ni", "Ni", "Ni", "Ni", "Ni", "Ni", "Ni", "Ni"], "cell": [[7.378801, 0.0, 0.0], [0.0, 7.378801, 0.0], [0.0, 0.0, 19.057389]], "positions": [[3.077615, 4.932351, 14.368317], [4.305475, 1.325561, 15.418934], [3.046706, 3.300426, 15.941173], [4.305475, 5.417111, 16.401617], [3.069925, 7.428725, 17.03645], [4.305475, 2.091926, 17.668429], [3.076167, 4.171595, 18.19516], [4.305475, 6.203589, 18.773601], [0.616074, 0.851968, 0.321107], [1.843546, 2.936819, 0.884134], [0.616074, 4.98025, 1.483517], [1.846333, 7.003507, 2.073368], [0.616074, 1.690956, 2.592833], [1.846418, 3.751781, 3.211869], [0.616074, 5.754021, 3.842866], [1.846026, 0.480159, 4.365519], [1.836746, 6.910866, 13.959877], [3.072259, 1.63682, 13.377806], [1.849242, 3.64501, 12.747953], [3.074792, 5.721754, 12.141158], [1.84549, 0.399639, 11.624721], [3.076144, 2.43596, 11.011515], [1.843603, 4.480628, 10.433759], [3.075849, 6.562435, 9.870605], [1.845444, 1.217476, 9.272185], [3.074792, 3.252109, 8.675359], [1.845316, 5.330996, 8.162186], [3.075884, 0.008792, 7.538201], [1.845263, 2.008719, 6.885576], [3.074945, 4.138861, 6.40817], [1.845511, 6.128822, 5.897233], [3.076228, 2.473658, 4.842359], [5.533334, 4.932351, 14.368317], [6.80082, 1.362784, 15.420084], [5.564243, 3.300426, 15.941173], [6.768828, 5.401333, 16.408007], [5.541024, 7.428725, 17.03645], [6.778773, 2.107484, 17.676054], [5.534782, 4.171595, 18.19516], [6.765659, 6.204107, 18.779453], [3.078348, 0.851678, 0.324141], [4.305475, 2.93394, 0.881227], [3.074289, 4.973677, 1.47036], [4.305475, 7.001534, 2.070917], [3.075505, 1.691607, 2.594433], [4.305475, 3.752256, 3.208351], [3.076429, 5.755557, 3.842819], [4.305475, 0.479217, 4.365199], [4.305475, 6.92676, 13.923938], [5.53869, 1.63682, 13.377806], [4.305475, 3.644659, 12.749539], [5.536158, 5.721754, 12.141158], [4.305475, 0.406503, 11.618011], [5.534806, 2.43596, 11.011515], [4.305475, 4.479132, 10.428525], [5.535101, 6.562435, 9.870605], [4.305475, 1.219577, 9.269292], [5.536158, 3.252109, 8.675359], [4.305475, 5.330546, 8.158991], [5.535065, 0.008792, 7.538201], [4.305475, 2.01111, 6.88597], [5.536005, 4.138861, 6.40817], [4.305475, 6.128084, 5.896714], [5.534721, 2.473658, 4.842359], [0.616074, 4.830978, 14.434711], [1.810129, 1.362784, 15.420084], [0.616074, 3.284389, 16.077113], [1.842121, 5.401333, 16.408007], [0.616074, 7.420483, 17.03522], [1.832176, 2.107484, 17.676054], [0.616074, 4.175523, 18.191226], [1.84529, 6.204107, 18.779453], [5.532601, 0.851678, 0.324141], [6.767404, 2.936819, 0.884134], [5.53666, 4.973677, 1.47036], [6.764616, 7.003507, 2.073368], [5.535444, 1.691607, 2.594433], [6.764532, 3.751781, 3.211869], [5.53452, 5.755557, 3.842819], [6.764924, 0.480159, 4.365519], [6.774203, 6.910866, 13.959877], [0.616074, 1.635549, 13.357764], [6.761708, 3.64501, 12.747953], [0.616074, 5.711597, 12.178995], [6.76546, 0.399639, 11.624721], [0.616074, 2.43648, 11.009827], [6.767346, 4.480628, 10.433759], [0.616074, 6.557338, 9.883547], [6.765505, 1.217476, 9.272185], [0.616074, 3.251251, 8.675216], [6.765634, 5.330996, 8.162186], [0.616074, 0.006022, 7.543075], [6.765686, 2.008719, 6.885576], [0.616074, 4.13881, 6.409215], [6.765438, 6.128822, 5.897233], [0.616074, 2.474146, 4.842278]]}}, {"cell": "clean Σ5(100) twist boundary", "dft_version": "0.2.0", "k_mesh": [4, 4, 2], "energy_eV": -584519.1276178955, "stress_GPa": [[1.8382, 0.0, -0.0], [0.0, 1.8382, -0.0], [-0.0, -0.0, 0.2944]], "total_site_moment_bohr_magnetons": 81.76, "start_made_by": "relaxation in the learned potential PET-OMat", "start_angstrom": {"symbols": ["Ni", "Ni", "Ni", "Ni", "Ni", "Ni", "Ni", "Ni", "Ni", "Ni", "Ni", "Ni", "Ni", "Ni", "Ni", "Ni", "Ni", "Ni", "Ni", "Ni", "Ni", "Ni", "Ni", "Ni", "Ni", "Ni", "Ni", "Ni", "Ni", "Ni", "Ni", "Ni", "Ni", "Ni", "Ni", "Ni", "Ni", "Ni", "Ni", "Ni", "Ni", "Ni", "Ni", "Ni", "Ni", "Ni", "Ni", "Ni", "Ni", "Ni", "Ni", "Ni", "Ni", "Ni", "Ni", "Ni", "Ni", "Ni", "Ni", "Ni", "Ni", "Ni", "Ni", "Ni", "Ni", "Ni", "Ni", "Ni", "Ni", "Ni", "Ni", "Ni", "Ni", "Ni", "Ni", "Ni", "Ni", "Ni", "Ni", "Ni", "Ni", "Ni", "Ni", "Ni", "Ni", "Ni", "Ni", "Ni", "Ni", "Ni", "Ni", "Ni", "Ni", "Ni", "Ni", "Ni", "Ni", "Ni", "Ni", "Ni"], "cell": [[7.378801, -2.4596, 0.0], [2.4596, 7.378801, 0.0], [0.0, 0.0, 17.910358]], "positions": [[7.440753, 2.481685, 14.490384], [2.401467, 2.464454, 14.490384], [2.470125, 4.872627, 14.490384], [4.92111, 2.47307, 14.270208], [7.372094, 0.073512, 14.490384], [8.627154, 3.716359, 16.165516], [3.704799, 3.686226, 16.165516], [6.13742, 1.259913, 16.165516], [1.215066, 1.22978, 16.165516], [8.61051, 1.243269, 16.227133], [7.38071, -2.446131, 0.010575], [7.368825, 0.003515, 0.010575], [7.370756, 2.484954, 0.010575], [2.471463, 2.461185, 0.010575], [2.473394, 4.942624, 0.010575], [1.215066, 1.22978, 1.765991], [8.61051, 1.243269, 1.704374], [8.627154, 3.716359, 1.765991], [3.704799, 3.686226, 1.765991], [6.13742, 1.259913, 1.765991], [2.401467, 2.464454, 3.441123], [2.470125, 4.872627, 3.441123], [7.38071, -2.446131, 3.661299], [7.372094, 0.073512, 3.441123], [7.440753, 2.481685, 3.441123], [2.750388, 5.713415, 12.396301], [7.091832, -0.767276, 12.396301], [6.599965, 2.761948, 12.396301], [8.61051, 1.243269, 12.616478], [3.242254, 2.184191, 12.396301], [6.909568, 1.00253, 10.72117], [1.472448, 2.001927, 10.72117], [8.369771, 2.944212, 10.72117], [2.932652, 3.943609, 10.72117], [7.38071, -2.446131, 10.659552], [8.61051, 1.243269, 8.965753], [3.184296, 2.223574, 8.965753], [2.711005, 5.655456, 8.965753], [7.131214, -0.709317, 8.965753], [6.657924, 2.722565, 8.965753], [2.932652, 3.943609, 7.210337], [4.92111, 2.47307, 7.271954], [6.909568, 1.00253, 7.210337], [1.472448, 2.001927, 7.210337], [8.369771, 2.944212, 7.210337], [7.091832, -0.767276, 5.535205], [6.599965, 2.761948, 5.535205], [8.61051, 1.243269, 5.315029], [3.242254, 2.184191, 5.535205], [2.750388, 5.713415, 5.535205], [2.521552, 0.022085, 14.490384], [7.320667, 4.924054, 14.490384], [4.929725, -0.046574, 14.490384], [7.38071, -2.446131, 14.270208], [4.912494, 4.992713, 14.490384], [3.707953, 1.256759, 16.165516], [6.164399, -1.232974, 16.165516], [3.67782, 6.179113, 16.165516], [6.134266, 3.68938, 16.165516], [3.69131, -1.216331, 16.227133], [4.92111, 2.47307, 0.010575], [4.909225, 4.922716, 0.010575], [2.451556, 0.025354, 0.010575], [7.390664, 4.920785, 0.010575], [4.932995, 0.023423, 0.010575], [6.134266, 3.68938, 1.765991], [3.69131, -1.216331, 1.704374], [3.707953, 1.256759, 1.765991], [6.164399, -1.232974, 1.765991], [3.67782, 6.179113, 1.765991], [7.320667, 4.924054, 3.441123], [4.929725, -0.046574, 3.441123], [4.92111, 2.47307, 3.661299], [4.912494, 4.992713, 3.441123], [2.521552, 0.022085, 3.441123], [5.209988, 0.794214, 12.396301], [4.632232, 4.151925, 12.396301], [1.680764, 0.302347, 12.396301], [3.69131, -1.216331, 12.616478], [8.161455, 4.643792, 12.396301], [4.449968, 5.921731, 10.72117], [6.391649, 4.461528, 10.72117], [3.450571, 0.484611, 10.72117], [5.392252, -0.975592, 10.72117], [4.92111, 2.47307, 10.659552], [3.69131, -1.216331, 8.965753], [8.103496, 4.683174, 8.965753], [5.170605, 0.736255, 8.965753], [4.671614, 4.209884, 8.965753], [1.738723, 0.262965, 8.965753], [5.392252, -0.975592, 7.210337], [7.38071, -2.446131, 7.271954], [4.449968, 5.921731, 7.210337], [6.391649, 4.461528, 7.210337], [3.450571, 0.484611, 7.210337], [4.632232, 4.151925, 5.535205], [1.680764, 0.302347, 5.535205], [3.69131, -1.216331, 5.315029], [8.161455, 4.643792, 5.535205], [5.209988, 0.794214, 5.535205]]}, "relaxed_by_dft_angstrom": {"symbols": ["Ni", "Ni", "Ni", "Ni", "Ni", "Ni", "Ni", "Ni", "Ni", "Ni", "Ni", "Ni", "Ni", "Ni", "Ni", "Ni", "Ni", "Ni", "Ni", "Ni", "Ni", "Ni", "Ni", "Ni", "Ni", "Ni", "Ni", "Ni", "Ni", "Ni", "Ni", "Ni", "Ni", "Ni", "Ni", "Ni", "Ni", "Ni", "Ni", "Ni", "Ni", "Ni", "Ni", "Ni", "Ni", "Ni", "Ni", "Ni", "Ni", "Ni", "Ni", "Ni", "Ni", "Ni", "Ni", "Ni", "Ni", "Ni", "Ni", "Ni", "Ni", "Ni", "Ni", "Ni", "Ni", "Ni", "Ni", "Ni", "Ni", "Ni", "Ni", "Ni", "Ni", "Ni", "Ni", "Ni", "Ni", "Ni", "Ni", "Ni", "Ni", "Ni", "Ni", "Ni", "Ni", "Ni", "Ni", "Ni", "Ni", "Ni", "Ni", "Ni", "Ni", "Ni", "Ni", "Ni", "Ni", "Ni", "Ni", "Ni"], "cell": [[7.378801, -2.4596, 0.0], [2.4596, 7.378801, 0.0], [0.0, 0.0, 17.910358]], "positions": [[7.438631, 2.476388, 14.48722], [2.403589, 2.469751, 14.48722], [2.464828, 4.874749, 14.48722], [4.92111, 2.47307, 14.270593], [7.377391, 0.07139, 14.48722], [8.626785, 3.713868, 16.164908], [3.702307, 3.686595, 16.164908], [6.139912, 1.259544, 16.164908], [1.215434, 1.232271, 16.164908], [8.61051, 1.24327, 16.226609], [7.38071, -2.446131, 0.010574], [7.368129, 0.004478, 0.010574], [7.371718, 2.485651, 0.010574], [2.470501, 2.460488, 0.010574], [2.474091, 4.941661, 0.010574], [1.215434, 1.232271, 1.766598], [8.61051, 1.24327, 1.704898], [8.626785, 3.713868, 1.766598], [3.702307, 3.686595, 1.766598], [6.139912, 1.259544, 1.766598], [2.403589, 2.469751, 3.444287], [2.464828, 4.874749, 3.444287], [7.38071, -2.446131, 3.660914], [7.377391, 0.07139, 3.444287], [7.438631, 2.476388, 3.444287], [2.744877, 5.714895, 12.399466], [7.097343, -0.768756, 12.399466], [6.598485, 2.756437, 12.399466], [8.61051, 1.24327, 12.616093], [3.243735, 2.189702, 12.399466], [6.907353, 1.003731, 10.721777], [1.471248, 1.999712, 10.721777], [8.370971, 2.946427, 10.721777], [2.934866, 3.942408, 10.721777], [7.38071, -2.446131, 10.660077], [8.61051, 1.24327, 8.965753], [3.184647, 2.222439, 8.965753], [2.71214, 5.655807, 8.965753], [7.13008, -0.709668, 8.965753], [6.657572, 2.7237, 8.965753], [2.934866, 3.942408, 7.209729], [4.92111, 2.47307, 7.27143], [6.907353, 1.003731, 7.209729], [1.471248, 1.999712, 7.209729], [8.370971, 2.946427, 7.209729], [7.097343, -0.768756, 5.532041], [6.598485, 2.756437, 5.532041], [8.61051, 1.24327, 5.315414], [3.243735, 2.189702, 5.532041], [2.744877, 5.714895, 5.532041], [2.51943, 0.016788, 14.48722], [7.322789, 4.929351, 14.48722], [4.924429, -0.044452, 14.48722], [7.38071, -2.446131, 14.270593], [4.917791, 4.990591, 14.48722], [3.707585, 1.254267, 16.164908], [6.161908, -1.232606, 16.164908], [3.680312, 6.178745, 16.164908], [6.134635, 3.691872, 16.164908], [3.69131, -1.216331, 16.226609], [4.92111, 2.47307, 0.010574], [4.908528, 4.923678, 0.010574], [2.452518, 0.026051, 0.010574], [7.389702, 4.920088, 0.010574], [4.933691, 0.022461, 0.010574], [6.134635, 3.691872, 1.766598], [3.69131, -1.216331, 1.704898], [3.707585, 1.254267, 1.766598], [6.161908, -1.232606, 1.766598], [3.680312, 6.178745, 1.766598], [7.322789, 4.929351, 3.444287], [4.924429, -0.044452, 3.444287], [4.92111, 2.47307, 3.660914], [4.917791, 4.990591, 3.444287], [2.51943, 0.016788, 3.444287], [5.204477, 0.795695, 12.399466], [4.637742, 4.150444, 12.399466], [1.679284, 0.296837, 12.399466], [3.69131, -1.216331, 12.616093], [8.162935, 4.649302, 12.399466], [4.447753, 5.922931, 10.721777], [6.390448, 4.459313, 10.721777], [3.451771, 0.486826, 10.721777], [5.394467, -0.976792, 10.721777], [4.92111, 2.47307, 10.660077], [3.69131, -1.216331, 8.965753], [8.103848, 4.68204, 8.965753], [5.17174, 0.736607, 8.965753], [4.670479, 4.209532, 8.965753], [1.738372, 0.264099, 8.965753], [5.394467, -0.976792, 7.209729], [7.38071, -2.446131, 7.27143], [4.447753, 5.922931, 7.209729], [6.390448, 4.459313, 7.209729], [3.451771, 0.486826, 7.209729], [4.637742, 4.150444, 5.532041], [1.679284, 0.296837, 5.532041], [3.69131, -1.216331, 5.315414], [8.162935, 4.649302, 5.532041], [5.204477, 0.795695, 5.532041]]}}, {"cell": "Σ5(100) twist boundary with one Be", "site": "interstitial, with the grains slid, 10 neighbours at 2.06–2.66 Å and the next at 3.61", "energy_from_the_grain_eV": -0.239, "dft_version": "0.2.0", "k_mesh": [4, 4, 2], "energy_eV": -584613.2312393087, "stress_GPa": [[0.5648, -0.0172, 0.888], [-0.0172, 0.5189, -0.296], [0.888, -0.296, -0.3732]], "total_site_moment_bohr_magnetons": 80.24, "start_made_by": "relaxation in the learned potential PET-OMat", "start_angstrom": {"symbols": ["Ni", "Ni", "Ni", "Ni", "Ni", "Ni", "Ni", "Ni", "Ni", "Ni", "Ni", "Ni", "Ni", "Ni", "Ni", "Ni", "Ni", "Ni", "Ni", "Ni", "Ni", "Ni", "Ni", "Ni", "Ni", "Ni", "Ni", "Ni", "Ni", "Ni", "Ni", "Ni", "Ni", "Ni", "Ni", "Ni", "Ni", "Ni", "Ni", "Ni", "Ni", "Ni", "Ni", "Ni", "Ni", "Ni", "Ni", "Ni", "Ni", "Ni", "Ni", "Ni", "Ni", "Ni", "Ni", "Ni", "Ni", "Ni", "Ni", "Ni", "Ni", "Ni", "Ni", "Ni", "Ni", "Ni", "Ni", "Ni", "Ni", "Ni", "Ni", "Ni", "Ni", "Ni", "Ni", "Ni", "Ni", "Ni", "Ni", "Ni", "Ni", "Ni", "Ni", "Ni", "Ni", "Ni", "Ni", "Ni", "Ni", "Ni", "Ni", "Ni", "Ni", "Ni", "Ni", "Ni", "Ni", "Ni", "Ni", "Ni", "Be"], "cell": [[7.378801, -2.4596, 0.0], [2.4596, 7.378801, 0.0], [0.0, 0.0, 17.910358]], "positions": [[6.946444, 3.142348, 14.422411], [2.05325, 3.054957, 14.543522], [2.009003, 5.468732, 14.451272], [4.358433, 3.123363, 14.546708], [7.056871, 0.524379, 14.298541], [8.176495, 4.247567, 16.232669], [3.237337, 4.310967, 16.2311], [5.712301, 1.790129, 16.086072], [0.774377, 1.817106, 16.197906], [8.148858, 1.812083, 16.167763], [6.95737, -1.881187, 0.022433], [6.932788, 0.59085, 0.001645], [6.927543, 3.01416, 0.003955], [2.012772, 3.044307, 0.018583], [2.02588, 5.496429, 0.032965], [0.792998, 1.818919, 1.751898], [8.162747, 1.800201, 1.772856], [8.175232, 4.240907, 1.718037], [3.280684, 4.27656, 1.752038], [5.741491, 1.78908, 1.781767], [2.105645, 3.038095, 3.39888], [2.007748, 5.459174, 3.475174], [6.930048, -1.93326, 3.420927], [7.041455, 0.557097, 3.629159], [6.920349, 3.105857, 3.502289], [3.120561, 5.097499, 12.426633], [7.687598, -1.246978, 12.457845], [7.222139, 2.16279, 12.334746], [9.025242, 0.724955, 12.330835], [3.512469, 1.712208, 12.579365], [7.319451, 0.424699, 10.660791], [1.925908, 1.428033, 10.679999], [8.832043, 2.449141, 10.646805], [3.406724, 3.392331, 10.710226], [7.801849, -2.989243, 10.715041], [9.052363, 0.698795, 8.948965], [3.643843, 1.685416, 8.965903], [3.13697, 5.127526, 8.934583], [7.558922, -1.288787, 8.944339], [7.052501, 2.174832, 8.966553], [3.388484, 3.391159, 7.194608], [5.318818, 1.92951, 7.185864], [7.291542, 0.441524, 7.254544], [1.912099, 1.440656, 7.215649], [8.776722, 2.447624, 7.215509], [7.628694, -1.22247, 5.466971], [7.046318, 2.119985, 5.544162], [8.973208, 0.742903, 5.572216], [3.544433, 1.729133, 5.338389], [3.11583, 5.0891, 5.492373], [1.941258, 0.662107, 14.42006], [6.996405, 5.490637, 14.537384], [4.342834, 0.455559, 14.449388], [6.899638, -1.930771, 14.504365], [4.561901, 5.532458, 14.318876], [3.232745, 1.783857, 16.217114], [5.720095, -0.640437, 16.181111], [3.263415, 6.722699, 16.16278], [5.699089, 4.284328, 16.195046], [3.220026, -0.664893, 16.200903], [4.498284, 3.02522, 0.000994], [4.47846, 5.501796, 0.029864], [2.016202, 0.560533, 0.023208], [6.940931, 5.503081, 0.018816], [4.499488, 0.574089, 0.001268], [5.713133, 4.270859, 1.750009], [3.252577, -0.657815, 1.772227], [3.265168, 1.780571, 1.713003], [5.740785, -0.633554, 1.750864], [3.282989, 6.708511, 1.791813], [7.022363, 5.500739, 3.398445], [4.470186, 0.543219, 3.475069], [4.473407, 2.983626, 3.419837], [4.581666, 5.474357, 3.627793], [2.003085, 0.646371, 3.500576], [5.624395, 0.02766, 12.428518], [5.171592, 3.740325, 12.455494], [2.156693, -0.355793, 12.377089], [4.072525, -1.739409, 12.336973], [8.513293, 4.221688, 12.55903], [4.842677, 5.361916, 10.645235], [6.845272, 3.897037, 10.682859], [3.874995, -0.022326, 10.696794], [5.863606, -1.546548, 10.677086], [5.3428, 1.912834, 10.79175], [4.1255, -1.756092, 8.948731], [8.553874, 4.141579, 8.937684], [5.583479, 0.214219, 8.96628], [5.102026, 3.620918, 8.963593], [2.141389, -0.274844, 8.945114], [5.841812, -1.521355, 7.195237], [7.777677, -2.988849, 7.175817], [4.839691, 5.35583, 7.24951], [6.825956, 3.894688, 7.217538], [3.862573, -0.004405, 7.216683], [5.170574, 3.695476, 5.465258], [2.130873, -0.339539, 5.543072], [4.057819, -1.715752, 5.572651], [8.46262, 4.187066, 5.339754], [5.57511, 0.174199, 5.492478], [5.524792, 1.84713, 13.438953]]}, "relaxed_by_dft_angstrom": {"symbols": ["Ni", "Ni", "Ni", "Ni", "Ni", "Ni", "Ni", "Ni", "Ni", "Ni", "Ni", "Ni", "Ni", "Ni", "Ni", "Ni", "Ni", "Ni", "Ni", "Ni", "Ni", "Ni", "Ni", "Ni", "Ni", "Ni", "Ni", "Ni", "Ni", "Ni", "Ni", "Ni", "Ni", "Ni", "Ni", "Ni", "Ni", "Ni", "Ni", "Ni", "Ni", "Ni", "Ni", "Ni", "Ni", "Ni", "Ni", "Ni", "Ni", "Ni", "Ni", "Ni", "Ni", "Ni", "Ni", "Ni", "Ni", "Ni", "Ni", "Ni", "Ni", "Ni", "Ni", "Ni", "Ni", "Ni", "Ni", "Ni", "Ni", "Ni", "Ni", "Ni", "Ni", "Ni", "Ni", "Ni", "Ni", "Ni", "Ni", "Ni", "Ni", "Ni", "Ni", "Ni", "Ni", "Ni", "Ni", "Ni", "Ni", "Ni", "Ni", "Ni", "Ni", "Ni", "Ni", "Ni", "Ni", "Ni", "Ni", "Ni", "Be"], "cell": [[7.378801, -2.4596, 0.0], [2.4596, 7.378801, 0.0], [0.0, 0.0, 17.910358]], "positions": [[6.941221, 3.156301, 14.424652], [2.038597, 3.049676, 14.548007], [2.005938, 5.469229, 14.446881], [4.342709, 3.126143, 14.533528], [7.041353, 0.52487, 14.310766], [8.165998, 4.250673, 16.231242], [3.236782, 4.306087, 16.232864], [5.700554, 1.79681, 16.088336], [0.76896, 1.818706, 16.196411], [8.146687, 1.81603, 16.166024], [6.955213, -1.879319, 0.021484], [6.924413, 0.591162, 0.00265], [6.923473, 3.014338, 0.00535], [2.007094, 3.04734, 0.018302], [2.018127, 5.502989, 0.03249], [0.78716, 1.820643, 1.75202], [8.159896, 1.804209, 1.774818], [8.163937, 4.244636, 1.717933], [3.277475, 4.275376, 1.75025], [5.728346, 1.794696, 1.783046], [2.090241, 3.032762, 3.394206], [2.00743, 5.463101, 3.480318], [6.913233, -1.929499, 3.429032], [7.026134, 0.561502, 3.622097], [6.914751, 3.113148, 3.504238], [3.134333, 5.093097, 12.431024], [7.683822, -1.247745, 12.455227], [7.237866, 2.16109, 12.344377], [9.035276, 0.71745, 12.329899], [3.518187, 1.699259, 12.567139], [7.331275, 0.420402, 10.661162], [1.933602, 1.430492, 10.681494], [8.830574, 2.44149, 10.645041], [3.408616, 3.395387, 10.711882], [7.809661, -2.991692, 10.71728], [9.059076, 0.69668, 8.949246], [3.651515, 1.682128, 8.964898], [3.144838, 5.127419, 8.935057], [7.562604, -1.290698, 8.945877], [7.056681, 2.17563, 8.963876], [3.390956, 3.393855, 7.192729], [5.330488, 1.927315, 7.184502], [7.304689, 0.433269, 7.254011], [1.920205, 1.442962, 7.215527], [8.779593, 2.441337, 7.217298], [7.630856, -1.224231, 5.464929], [7.064275, 2.118604, 5.539708], [8.983812, 0.734905, 5.573341], [3.552342, 1.719433, 5.34545], [3.129463, 5.089091, 5.487229], [1.940643, 0.666647, 14.422678], [6.983756, 5.491131, 14.542963], [4.342854, 0.459343, 14.449371], [6.886992, -1.928499, 14.495715], [4.546179, 5.532751, 14.326068], [3.223568, 1.789637, 16.216743], [5.719024, -0.643106, 16.184342], [3.253204, 6.725794, 16.160626], [5.690898, 4.286601, 16.193672], [3.219914, -0.660775, 16.201769], [4.496381, 3.029063, 0.003671], [4.467834, 5.502624, 0.029624], [2.011845, 0.559554, 0.021671], [6.935034, 5.506109, 0.018386], [4.492122, 0.581378, 0.002452], [5.70702, 4.27439, 1.751734], [3.249273, -0.654021, 1.77342], [3.252558, 1.783979, 1.713536], [5.738244, -0.635717, 1.748759], [3.269986, 6.714226, 1.792755], [7.007413, 5.495535, 3.393804], [4.469899, 0.546927, 3.479178], [4.45609, 2.987999, 3.42784], [4.566928, 5.479481, 3.621583], [1.997125, 0.653679, 3.502618], [5.637671, 0.027738, 12.428534], [5.177151, 3.744324, 12.453253], [2.169655, -0.356054, 12.38219], [4.084421, -1.741091, 12.334942], [8.519054, 4.20846, 12.551838], [4.853953, 5.354688, 10.646663], [6.855589, 3.898371, 10.684233], [3.875265, -0.02852, 10.693563], [5.863951, -1.542121, 10.676136], [5.353991, 1.912331, 10.789569], [4.132385, -1.758343, 8.949162], [8.563654, 4.137351, 8.937924], [5.591477, 0.214927, 8.965095], [5.106172, 3.620105, 8.962197], [2.144586, -0.275777, 8.946063], [5.844517, -1.519102, 7.194128], [7.789295, -2.990877, 7.174792], [4.851979, 5.348622, 7.249614], [6.835366, 3.898275, 7.215813], [3.864322, -0.011077, 7.218788], [5.172435, 3.69392, 5.463309], [2.148062, -0.341109, 5.538516], [4.068137, -1.723374, 5.573744], [8.470493, 4.178292, 5.345964], [5.588584, 0.174032, 5.48837], [5.525316, 1.848702, 13.438953]]}}, {"cell": "Σ5(100) twist boundary with one Be", "site": "in place of one Ni, 0.2 Å from site 1, with like sites only 2.27 Å apart, 9 neighbours at 2.20–2.39 Å and the next at 2.84", "energy_from_the_grain_eV": -0.238, "dft_version": "0.2.0", "k_mesh": [4, 4, 2], "energy_eV": -578767.9447632033, "stress_GPa": [[2.5167, -0.0384, 0.234], [-0.0384, 2.582, 0.4743], [0.234, 0.4743, 0.9924]], "total_site_moment_bohr_magnetons": 80.17, "start_made_by": "relaxation in the learned potential PET-OMat", "start_angstrom": {"symbols": ["Ni", "Ni", "Ni", "Ni", "Ni", "Ni", "Ni", "Ni", "Ni", "Ni", "Ni", "Ni", "Ni", "Ni", "Ni", "Ni", "Ni", "Ni", "Ni", "Ni", "Ni", "Ni", "Ni", "Ni", "Ni", "Ni", "Be", "Ni", "Ni", "Ni", "Ni", "Ni", "Ni", "Ni", "Ni", "Ni", "Ni", "Ni", "Ni", "Ni", "Ni", "Ni", "Ni", "Ni", "Ni", "Ni", "Ni", "Ni", "Ni", "Ni", "Ni", "Ni", "Ni", "Ni", "Ni", "Ni", "Ni", "Ni", "Ni", "Ni", "Ni", "Ni", "Ni", "Ni", "Ni", "Ni", "Ni", "Ni", "Ni", "Ni", "Ni", "Ni", "Ni", "Ni", "Ni", "Ni", "Ni", "Ni", "Ni", "Ni", "Ni", "Ni", "Ni", "Ni", "Ni", "Ni", "Ni", "Ni", "Ni", "Ni", "Ni", "Ni", "Ni", "Ni", "Ni", "Ni", "Ni", "Ni", "Ni", "Ni"], "cell": [[7.378801, -2.4596, 0.0], [2.4596, 7.378801, 0.0], [0.0, 0.0, 17.910358]], "positions": [[7.358863, 2.306208, 14.503995], [2.317949, 2.325976, 14.435966], [2.399331, 4.77215, 14.465321], [4.877354, 2.420914, 14.296596], [7.266295, -0.09331, 14.321658], [8.54855, 3.594473, 16.149285], [3.619963, 3.574728, 16.15742], [6.078477, 1.128384, 16.152455], [1.132119, 1.134267, 16.157381], [8.539043, 1.105157, 16.194864], [7.302753, -2.55004, 0.005553], [7.300301, -0.103344, 0.008854], [7.311904, 2.370469, 0.004077], [2.403094, 2.354933, 0.006815], [2.394653, 4.82722, 0.004497], [1.153816, 1.13473, 1.760076], [8.557917, 1.135385, 1.713423], [8.560196, 3.61536, 1.777724], [3.630852, 3.582178, 1.773905], [6.072327, 1.159753, 1.756357], [2.330243, 2.347008, 3.498723], [2.411635, 4.800801, 3.462629], [7.340785, -2.490533, 3.652755], [7.311073, -0.017836, 3.430492], [7.371426, 2.353835, 3.427521], [2.81428, 5.815599, 12.450166], [7.186651, -0.627705, 12.203731], [6.701734, 2.92814, 12.439385], [8.604717, 1.234294, 12.599632], [3.335732, 2.306938, 12.39865], [6.990807, 1.125392, 10.722712], [1.542878, 2.111802, 10.709231], [8.449479, 3.082965, 10.763243], [2.996248, 4.05339, 10.740674], [7.463514, -2.311464, 10.681027], [8.685337, 1.369529, 8.978272], [3.274866, 2.328033, 8.982957], [2.780652, 5.769479, 8.986622], [7.200874, -0.59494, 8.972348], [6.735487, 2.846077, 8.979882], [3.003363, 4.056649, 7.232005], [4.998933, 2.576077, 7.280846], [6.967156, 1.118377, 7.220557], [1.544049, 2.108188, 7.238154], [8.439679, 3.057158, 7.208256], [7.169916, -0.674533, 5.576763], [6.664906, 2.886146, 5.513566], [8.638276, 1.306169, 5.339737], [3.309317, 2.323411, 5.558785], [2.81595, 5.797244, 5.507743], [2.430259, -0.126375, 14.516953], [7.232583, 4.777037, 14.42944], [4.826127, -0.136502, 14.489395], [7.325455, -2.541708, 14.324087], [4.84083, 4.890717, 14.518155], [3.631768, 1.149467, 16.156479], [6.088339, -1.340925, 16.13695], [3.604099, 6.067019, 16.18694], [6.069846, 3.575292, 16.173539], [3.634559, -1.339307, 16.229104], [4.849953, 2.359737, 0.005313], [4.840275, 4.81257, 0.011949], [2.391415, -0.076795, 0.007812], [7.330395, 4.810785, 0.009029], [4.867274, -0.086993, 0.005663], [6.076534, 3.592916, 1.757561], [3.6398, -1.322312, 1.706923], [3.640891, 1.156235, 1.777039], [6.090405, -1.333125, 1.777883], [3.609594, 6.077301, 1.748596], [7.249648, 4.810619, 3.49599], [4.866624, -0.116103, 3.462768], [4.882284, 2.430109, 3.651972], [4.853425, 4.900105, 3.421442], [2.448823, -0.109902, 3.423073], [5.407984, 0.852701, 12.49384], [4.717804, 4.25278, 12.372401], [1.62354, 0.54601, 12.505828], [3.712122, -1.128913, 12.605268], [8.2845, 4.889135, 12.41057], [4.501082, 6.063571, 10.759481], [6.475308, 4.593729, 10.732508], [3.521612, 0.596306, 10.780632], [5.481439, -0.833888, 10.731901], [5.019298, 2.559653, 10.696591], [3.750958, -1.092196, 8.983167], [8.181109, 4.799753, 8.982799], [5.237805, 0.852363, 8.980079], [4.740544, 4.320245, 8.998612], [1.816322, 0.374089, 8.981229], [5.455313, -0.866205, 7.229554], [7.461181, -2.348807, 7.280994], [4.50955, 6.032463, 7.220191], [6.45726, 4.565868, 7.237527], [3.518828, 0.595413, 7.206102], [4.710779, 4.245042, 5.568067], [1.746756, 0.428481, 5.509775], [3.718699, -1.154627, 5.339053], [8.228094, 4.77958, 5.557307], [5.273879, 0.878143, 5.506961]]}, "relaxed_by_dft_angstrom": {"symbols": ["Ni", "Ni", "Ni", "Ni", "Ni", "Ni", "Ni", "Ni", "Ni", "Ni", "Ni", "Ni", "Ni", "Ni", "Ni", "Ni", "Ni", "Ni", "Ni", "Ni", "Ni", "Ni", "Ni", "Ni", "Ni", "Ni", "Be", "Ni", "Ni", "Ni", "Ni", "Ni", "Ni", "Ni", "Ni", "Ni", "Ni", "Ni", "Ni", "Ni", "Ni", "Ni", "Ni", "Ni", "Ni", "Ni", "Ni", "Ni", "Ni", "Ni", "Ni", "Ni", "Ni", "Ni", "Ni", "Ni", "Ni", "Ni", "Ni", "Ni", "Ni", "Ni", "Ni", "Ni", "Ni", "Ni", "Ni", "Ni", "Ni", "Ni", "Ni", "Ni", "Ni", "Ni", "Ni", "Ni", "Ni", "Ni", "Ni", "Ni", "Ni", "Ni", "Ni", "Ni", "Ni", "Ni", "Ni", "Ni", "Ni", "Ni", "Ni", "Ni", "Ni", "Ni", "Ni", "Ni", "Ni", "Ni", "Ni", "Ni"], "cell": [[7.378801, -2.4596, 0.0], [2.4596, 7.378801, 0.0], [0.0, 0.0, 17.910358]], "positions": [[7.35937, 2.315629, 14.503132], [2.318563, 2.312809, 14.435774], [2.400304, 4.763016, 14.463915], [4.875625, 2.41205, 14.301101], [7.267815, -0.083175, 14.341963], [8.549455, 3.591719, 16.150124], [3.619398, 3.572293, 16.156669], [6.075983, 1.132767, 16.156055], [1.126965, 1.129672, 16.157353], [8.540822, 1.100848, 16.195655], [7.299591, -2.557585, 0.00652], [7.298189, -0.108392, 0.007615], [7.308826, 2.369415, 0.004652], [2.401075, 2.352701, 0.008406], [2.3921, 4.822985, 0.004443], [1.147766, 1.127939, 1.762598], [8.553613, 1.124729, 1.71363], [8.554081, 3.608052, 1.778343], [3.626716, 3.577585, 1.776218], [6.068391, 1.154607, 1.752944], [2.322748, 2.334538, 3.504249], [2.406164, 4.793417, 3.464736], [7.336457, -2.499856, 3.64953], [7.301407, -0.027479, 3.427117], [7.366297, 2.339461, 3.427535], [2.819433, 5.823882, 12.456657], [7.184161, -0.636831, 12.214966], [6.699245, 2.926324, 12.434487], [8.605026, 1.240305, 12.599054], [3.336115, 2.321279, 12.399069], [6.987057, 1.126709, 10.719138], [1.5467, 2.120675, 10.707769], [8.449059, 3.085282, 10.759477], [3.000269, 4.056991, 10.734131], [7.471721, -2.310174, 10.680704], [8.69091, 1.376795, 8.977243], [3.277028, 2.333867, 8.978229], [2.781605, 5.773856, 8.982656], [7.203046, -0.588904, 8.974167], [6.737013, 2.848203, 8.976686], [3.005159, 4.061789, 7.231512], [5.00742, 2.582646, 7.278167], [6.971424, 1.122298, 7.217784], [1.5454, 2.115074, 7.239085], [8.441885, 3.065824, 7.207293], [7.175459, -0.665578, 5.578959], [6.67455, 2.901493, 5.510756], [8.643726, 1.312989, 5.341708], [3.317274, 2.333387, 5.556777], [2.821679, 5.803864, 5.502078], [2.427754, -0.136658, 14.519459], [7.235616, 4.778905, 14.4358], [4.826906, -0.137309, 14.491214], [7.322776, -2.532995, 14.319846], [4.84086, 4.88169, 14.522026], [3.625485, 1.141673, 16.160339], [6.083462, -1.341144, 16.142142], [3.603285, 6.065936, 16.186114], [6.067959, 3.574114, 16.17353], [3.632319, -1.346265, 16.23188], [4.845734, 2.353103, 0.004323], [4.837125, 4.806669, 0.014137], [2.386005, -0.080284, 0.010301], [7.328078, 4.807273, 0.012547], [4.861701, -0.092132, 0.008618], [6.0706, 3.585401, 1.760383], [3.635788, -1.333298, 1.709052], [3.634735, 1.149428, 1.776765], [6.08675, -1.338281, 1.77987], [3.60497, 6.072413, 1.747488], [7.241064, 4.795578, 3.503472], [4.861398, -0.123303, 3.464693], [4.87725, 2.422389, 3.648642], [4.843415, 4.892478, 3.419517], [2.444875, -0.121725, 3.423797], [5.409194, 0.853074, 12.495493], [4.719723, 4.259672, 12.36984], [1.646709, 0.547773, 12.501774], [3.722852, -1.12771, 12.602547], [8.274253, 4.874415, 12.407114], [4.502012, 6.065371, 10.759179], [6.471002, 4.598523, 10.728655], [3.524471, 0.604416, 10.777531], [5.477733, -0.84041, 10.724949], [5.023394, 2.567713, 10.691884], [3.752576, -1.085741, 8.980104], [8.181211, 4.801357, 8.982071], [5.23747, 0.859942, 8.979895], [4.742725, 4.328054, 8.991807], [1.819237, 0.375192, 8.980956], [5.459366, -0.859343, 7.232617], [7.468478, -2.339597, 7.282077], [4.513251, 6.039042, 7.215063], [6.461032, 4.574072, 7.236968], [3.521979, 0.604852, 7.205474], [4.716816, 4.25319, 5.572174], [1.753573, 0.442405, 5.50719], [3.72397, -1.14609, 5.341145], [8.236825, 4.791723, 5.55674], [5.282843, 0.884492, 5.499743]]}}, {"cell": "Σ5(100) twist boundary with one Be", "site": "in place of one Ni, 0.0 Å from site 4, 12 neighbours at 2.39–2.45 Å and the next at 3.36", "energy_from_the_grain_eV": -0.038, "dft_version": "0.2.0", "k_mesh": [4, 4, 2], "energy_eV": -578767.7446868832, "stress_GPa": [[2.3374, -0.0, -0.0], [-0.0, 2.3374, 0.0], [-0.0, 0.0, 0.956]], "total_site_moment_bohr_magnetons": 80.15, "start_made_by": "relaxation in the learned potential PET-OMat", "start_angstrom": {"symbols": ["Ni", "Ni", "Ni", "Ni", "Ni", "Ni", "Ni", "Ni", "Ni", "Ni", "Ni", "Ni", "Ni", "Ni", "Ni", "Ni", "Ni", "Ni", "Ni", "Ni", "Ni", "Ni", "Ni", "Ni", "Ni", "Ni", "Ni", "Ni", "Ni", "Ni", "Ni", "Ni", "Ni", "Ni", "Be", "Ni", "Ni", "Ni", "Ni", "Ni", "Ni", "Ni", "Ni", "Ni", "Ni", "Ni", "Ni", "Ni", "Ni", "Ni", "Ni", "Ni", "Ni", "Ni", "Ni", "Ni", "Ni", "Ni", "Ni", "Ni", "Ni", "Ni", "Ni", "Ni", "Ni", "Ni", "Ni", "Ni", "Ni", "Ni", "Ni", "Ni", "Ni", "Ni", "Ni", "Ni", "Ni", "Ni", "Ni", "Ni", "Ni", "Ni", "Ni", "Ni", "Ni", "Ni", "Ni", "Ni", "Ni", "Ni", "Ni", "Ni", "Ni", "Ni", "Ni", "Ni", "Ni", "Ni", "Ni", "Ni"], "cell": [[7.378801, -2.4596, 0.0], [2.4596, 7.378801, 0.0], [0.0, 0.0, 17.910358]], "positions": [[7.439496, 2.47394, 14.488374], [2.404157, 2.479136, 14.488374], [2.470129, 4.882277, 14.47165], [4.921827, 2.476538, 14.273111], [7.373524, 0.070799, 14.47165], [8.62955, 3.717185, 16.159748], [3.702698, 3.692907, 16.164047], [6.140955, 1.260169, 16.164047], [1.214103, 1.235891, 16.159748], [8.611227, 1.246738, 16.221918], [7.381427, -2.442662, 0.011021], [7.369446, 0.007851, 0.010715], [7.373143, 2.489091, 0.011524], [2.470511, 2.463985, 0.011524], [2.474209, 4.945226, 0.010715], [1.21657, 1.235747, 1.771032], [8.611227, 1.246738, 1.709931], [8.627082, 3.71733, 1.771032], [3.702446, 3.690037, 1.771122], [6.141207, 1.263039, 1.771122], [2.405725, 2.472365, 3.452777], [2.464752, 4.878607, 3.45211], [7.381427, -2.442662, 3.67007], [7.378901, 0.074469, 3.45211], [7.437929, 2.480711, 3.452777], [2.72838, 5.739868, 12.369455], [7.115274, -0.786792, 12.369455], [6.604255, 2.774168, 12.403464], [8.611227, 1.246738, 12.611167], [3.239399, 2.178908, 12.403464], [6.913026, 1.008982, 10.728579], [1.461817, 1.982237, 10.723348], [8.381836, 2.970839, 10.723348], [2.930627, 3.944095, 10.728579], [7.381427, -2.442662, 10.645096], [8.611227, 1.246738, 8.978114], [3.182218, 2.219684, 8.977066], [2.707498, 5.685145, 9.005522], [7.136155, -0.732069, 9.005522], [6.661434, 2.733393, 8.977066], [2.932507, 3.944723, 7.224232], [4.921827, 2.476538, 7.285315], [6.911146, 1.008353, 7.224232], [1.468273, 1.996581, 7.229881], [8.375381, 2.956496, 7.229881], [7.098637, -0.764099, 5.543788], [6.601631, 2.755391, 5.546927], [8.611227, 1.246738, 5.326985], [3.242024, 2.197685, 5.546927], [2.745017, 5.717176, 5.543788], [2.516088, 0.02484, 14.47165], [7.327566, 4.928236, 14.47165], [4.91923, -0.041131, 14.488374], [7.381427, -2.442662, 14.25638], [4.924425, 4.994208, 14.488374], [3.705459, 1.25741, 16.164047], [6.162473, -1.231186, 16.159748], [3.681181, 6.184263, 16.159748], [6.138196, 3.695667, 16.164047], [3.692027, -1.212862, 16.221918], [4.921827, 2.476538, 0.011968], [4.909274, 4.927854, 0.011524], [2.453138, 0.02892, 0.010715], [7.390515, 4.924157, 0.010715], [4.934379, 0.025222, 0.011524], [6.135326, 3.695919, 1.771122], [3.692027, -1.212862, 1.709931], [3.708329, 1.257158, 1.771122], [6.162617, -1.228718, 1.771032], [3.681037, 6.181795, 1.771032], [7.323896, 4.933613, 3.45211], [4.926001, -0.039564, 3.452777], [4.921827, 2.476538, 3.671471], [4.917654, 4.99264, 3.452777], [2.519758, 0.019464, 3.45211], [5.219457, 0.794111, 12.403464], [4.624197, 4.158966, 12.403464], [1.658496, 0.283092, 12.369455], [3.692027, -1.212862, 12.611167], [8.185157, 4.669984, 12.369455], [4.427527, 5.936548, 10.723348], [6.389383, 4.467737, 10.728579], [3.454269, 0.485339, 10.728579], [5.416128, -0.983471, 10.723348], [4.921827, 2.476538, 10.670271], [3.692027, -1.212862, 8.978114], [8.130435, 4.690868, 9.005522], [5.178681, 0.736931, 8.977066], [4.664973, 4.216146, 8.977066], [1.71322, 0.262209, 9.005522], [5.401784, -0.977015, 7.229881], [7.381427, -2.442662, 7.285373], [4.441871, 5.930092, 7.229881], [6.390012, 4.465857, 7.224232], [3.453641, 0.487219, 7.224232], [4.642974, 4.156341, 5.546927], [1.681188, 0.299729, 5.543788], [3.692027, -1.212862, 5.326985], [8.162464, 4.653347, 5.543788], [5.20068, 0.796735, 5.546927]]}, "relaxed_by_dft_angstrom": {"symbols": ["Ni", "Ni", "Ni", "Ni", "Ni", "Ni", "Ni", "Ni", "Ni", "Ni", "Ni", "Ni", "Ni", "Ni", "Ni", "Ni", "Ni", "Ni", "Ni", "Ni", "Ni", "Ni", "Ni", "Ni", "Ni", "Ni", "Ni", "Ni", "Ni", "Ni", "Ni", "Ni", "Ni", "Ni", "Be", "Ni", "Ni", "Ni", "Ni", "Ni", "Ni", "Ni", "Ni", "Ni", "Ni", "Ni", "Ni", "Ni", "Ni", "Ni", "Ni", "Ni", "Ni", "Ni", "Ni", "Ni", "Ni", "Ni", "Ni", "Ni", "Ni", "Ni", "Ni", "Ni", "Ni", "Ni", "Ni", "Ni", "Ni", "Ni", "Ni", "Ni", "Ni", "Ni", "Ni", "Ni", "Ni", "Ni", "Ni", "Ni", "Ni", "Ni", "Ni", "Ni", "Ni", "Ni", "Ni", "Ni", "Ni", "Ni", "Ni", "Ni", "Ni", "Ni", "Ni", "Ni", "Ni", "Ni", "Ni", "Ni"], "cell": [[7.378801, -2.4596, 0.0], [2.4596, 7.378801, 0.0], [0.0, 0.0, 17.910358]], "positions": [[7.440917, 2.4746, 14.487563], [2.402737, 2.478477, 14.487563], [2.473312, 4.881256, 14.473963], [4.921827, 2.476538, 14.278337], [7.370342, 0.071821, 14.473963], [8.62897, 3.717461, 16.159862], [3.702626, 3.692018, 16.164912], [6.141027, 1.261058, 16.164912], [1.214683, 1.235615, 16.159862], [8.611227, 1.246738, 16.221754], [7.381427, -2.442662, 0.010801], [7.369187, 0.008094, 0.010741], [7.373106, 2.489302, 0.012229], [2.470548, 2.463774, 0.012229], [2.474467, 4.944983, 0.010741], [1.216086, 1.23581, 1.770902], [8.611227, 1.246738, 1.709382], [8.627568, 3.717267, 1.770902], [3.70289, 3.69052, 1.771638], [6.140763, 1.262556, 1.771638], [2.404248, 2.472192, 3.452826], [2.465077, 4.87863, 3.45218], [7.381427, -2.442662, 3.668684], [7.378577, 0.074446, 3.45218], [7.439405, 2.480885, 3.452826], [2.719195, 5.73517, 12.371994], [7.124458, -0.782094, 12.371994], [6.601737, 2.772646, 12.404869], [8.611227, 1.246738, 12.611283], [3.241916, 2.18043, 12.404869], [6.913408, 1.010696, 10.728786], [1.461124, 1.980572, 10.725405], [8.38253, 2.972505, 10.725405], [2.930246, 3.942381, 10.728786], [7.381427, -2.442662, 10.645112], [8.611227, 1.246738, 8.97637], [3.181624, 2.223048, 8.976238], [2.709389, 5.680001, 8.999845], [7.134265, -0.726925, 8.999845], [6.66203, 2.730029, 8.976238], [2.934462, 3.944311, 7.223324], [4.921827, 2.476538, 7.284484], [6.909192, 1.008766, 7.223324], [1.468378, 1.998705, 7.227734], [8.375275, 2.954372, 7.227734], [7.095725, -0.764792, 5.543577], [6.601127, 2.753027, 5.546606], [8.611227, 1.246738, 5.326099], [3.242526, 2.200049, 5.546606], [2.747929, 5.717869, 5.543577], [2.517109, 0.028023, 14.473963], [7.326544, 4.925053, 14.473963], [4.919888, -0.042552, 14.487563], [7.381427, -2.442662, 14.262213], [4.923765, 4.995628, 14.487563], [3.706347, 1.257338, 16.164912], [6.16275, -1.230605, 16.159862], [3.680904, 6.183682, 16.159862], [6.137307, 3.695739, 16.164912], [3.692027, -1.212862, 16.221754], [4.921827, 2.476538, 0.012893], [4.909063, 4.927817, 0.012229], [2.453382, 0.029178, 0.010741], [7.390271, 4.923898, 0.010741], [4.934591, 0.025259, 0.012229], [6.135809, 3.695475, 1.771638], [3.692027, -1.212862, 1.709382], [3.707845, 1.257602, 1.771638], [6.162555, -1.229203, 1.770902], [3.681098, 6.182279, 1.770902], [7.323919, 4.933288, 3.45218], [4.926173, -0.04104, 3.452826], [4.921827, 2.476538, 3.669309], [4.91748, 4.994117, 3.452826], [2.519735, 0.019788, 3.45218], [5.217935, 0.796628, 12.404869], [4.625719, 4.156449, 12.404869], [1.663195, 0.273907, 12.371994], [3.692027, -1.212862, 12.611283], [8.180459, 4.67917, 12.371994], [4.42586, 5.937241, 10.725405], [6.387669, 4.468119, 10.728786], [3.455984, 0.484957, 10.728786], [5.417794, -0.984165, 10.725405], [4.921827, 2.476538, 10.668371], [3.692027, -1.212862, 8.97637], [8.12529, 4.688976, 8.999845], [5.175318, 0.736335, 8.976238], [4.668336, 4.216741, 8.976238], [1.718364, 0.2641, 8.999845], [5.39966, -0.97691, 7.227734], [7.381427, -2.442662, 7.286983], [4.443993, 5.929987, 7.227734], [6.389599, 4.463903, 7.223324], [3.454054, 0.489173, 7.223324], [4.645338, 4.155839, 5.546606], [1.680496, 0.30264, 5.543577], [3.692027, -1.212862, 5.326099], [8.163157, 4.650436, 5.543577], [5.198316, 0.797238, 5.546606]]}}], "run_times": ["r²SCAN equation of state in the DFT code (1 atoms): 30 s on 16 vCPUs (AMD EPYC).", "vibrations with the learned potential PET-OMat (108 atoms): 71 s on 16 vCPUs (AMD EPYC).", "search for sites, and vibrations, with the learned potential PET-OMat, 4 runs (88 to 108 atoms): 77 to 308 s each on 16 vCPUs (AMD EPYC, Intel Xeon).", "r²SCAN relaxation, 4 runs (100 to 108 atoms): 260 to 507 s each on 16 vCPUs (AMD EPYC).", "search for the boundary's structure with the learned potential PET-OMat, 3 runs (88 to 100 atoms): 43 to 80 s each on 16 vCPUs (AMD EPYC, Intel Xeon).", "r²SCAN relaxation, 10 runs (88 to 101 atoms): 182 to 4,731 s each on 60 vCPUs (AMD EPYC)."]}